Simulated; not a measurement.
{"series": "XPS shifts: single H atoms in oxygen vacancies in amorphous In–Ga–Zn oxide (In:Ga:Zn = 3:2:1)", "what_changes": "the site", "about": "These values are gathered from the members' own records, and the series may have further members that aren't given here. A pair of members is compared in the methods that have both. The methods disagree on it if two put it in opposite orders, each by more than any stated margin, and it's otherwise too close to tell if one is within that margin. Signs are counted likewise. A percentage is null where the mean size is within the margin. Agreement between methods doesn't show that they're right.", "quantities": [{"quantity": "the change from the perfect film in the mean initial-state shift of the O within 4 Å of the defect at charge −1 (with two electrons trapped on metals), in eV", "methods_and_checks": ["Plane-wave PAW DFT in VASP 6.6.1, with the potentials In_d, Ga_d_GW, Zn, O and H, at 450 eV, in a periodic amorphous cell of about 72 metal atoms, made self-consistent at the one k-point (¼, ¼, ¼). Each run begins with a rough one in PBEsol, which in a charged cell gives a BRMIX warning, as it starts from neutral atoms. Every run is a single point at a structure that r²SCAN relaxed in our DFT code, in a cell that a learned potential had quenched. A defect's structure is a minimum from a search about one site. It needn't be the lowest there, nor its charge the stable one. The cell has one defect for about 100 O, and a uniform background cancels any charge. Its O are matched to the perfect film's by the least movement, which also names any vacant site, and a distance from the defect is from the nearest of that site and its H. r²SCAN and LAK are meta-GGAs, and HSE06 is a screened hybrid. A shift is a core electron's binding energy, as XPS sees it, less its element's mean in the perfect cell. An initial-state shift has no hole, and is that of the depth of r²SCAN's 1s level, for the metals too. A shift with the hole comes from the cost in total energy of taking an electron from one atom's O 1s, In 3d, Ga 2p or Zn 2p shell and out of the cell, while the valence electrons relax, without spin, and the atoms and the other core electrons are held. That cost less the 1s level's depth is set against its mean over eight O, or two atoms of that metal, drawn at random from the perfect cell, and the difference is added to the initial-state shift. A defect's cell is aligned with the perfect one on the levels of the half of the atoms that lie furthest from the defect. The atoms described are any hydroxyl's O, the nearest metal to any H on metal and, where electrons are trapped, the nearby metal or pair of metals whose spheres gain most s electrons in r²SCAN. Beside an H, those must also match the metals that hold the electrons in our DFT code. If that leaves no O or no metal, the most changed one is added, which is that within 4 Å whose 1s level the defect moves most, up or down. In, Ga and Zn count as bonded to O within 2.65, 2.35 and 2.5 Å, and to H within 2.45, 2.2 and 2.25, and H to O within 1.3. An initial-state shift can have the wrong sign beside a defect: in our first 450 or so defects, r²SCAN's hole added 0.4 to 1.0 eV at a hydroxyl, and took 0.3 to 1.0 eV from a metal with trapped electrons, 0.2 ± 0.1 from a hydride's metal and 0.1 ± 0.2 from an O beside a vacancy. Beside a charged defect that was alone, with no free carriers, the shifts would be roughly 0.2 eV higher for each positive charge and lower for each negative one, which can be 100% of them, and that isn't added. The few drawn atoms leave the zero of the shifts with a hole unsure by about 0.04 eV, or 8% of a shift of 0.5 eV. In five defects' cells, a cutoff of 600 eV or four k-points moved r²SCAN's shifts by at most 0.01 eV, or 2% of their mean size. Between gases, such shifts were within about 5% of those of PySCF with all electrons, though each metal had only two or three gases. No larger cell was tried, and no second code has repeated a film. Against hydroxyls' measured O 1s shifts in eight crystalline hydroxides and oxyhydroxides, r²SCAN's were 14% (0.16 eV) off on average, mostly too small, which passes our bar of 25%. LAK's and HSE06's were 12% off. In amorphous InGaZnO₄, ZnGa₂O₄ and ZnAl₂O₄, seven separations of O 1s from a metal's line, less the same in that metal's own oxide, were 92% (0.23 eV) off in r²SCAN, which misses that bar, though the sources themselves scatter by 0.1 to 0.3 eV. The shifts of metal–metal bonds in GaSe and InSe had the right sign and were 33% too small, but are too few for a test. No shift at a vacancy or a hydride was checked."], "members": [{"member": "cell 1, site 154", "note": "Its form is shallow in r²SCAN, and may ionise in a larger cell. Its form lies over another that a wider search found at its site. Its form is of a sort that in HSE06 is almost never as stable as charge +1, except in Ga-rich films with no In.", "r²SCAN": -0.18}, {"member": "cell 1, site 154, from a later search", "note": "Its form is shallow in r²SCAN, and may ionise in a larger cell. Its form lies over another that a wider search found at its site. Its form is of a sort that in HSE06 is almost never as stable as charge +1, except in Ga-rich films with no In.", "r²SCAN": -0.09}, {"member": "cell 1, site 157", "note": "Its form leaves a lasting rearrangement of the film. Its form lies over another that a wider search found at its site. Its form is of a sort that in HSE06 is almost never as stable as charge +1, except in Ga-rich films with no In.", "r²SCAN": -0.18}, {"member": "cell 1, site 157, from a later search", "note": "Its form leaves a lasting rearrangement of the film. Its form is of a sort that in HSE06 is almost never as stable as charge +1, except in Ga-rich films with no In.", "r²SCAN": -0.17}, {"member": "cell 1, site 159", "note": "Its form is of a sort that in HSE06 is almost never as stable as charge +1, except in Ga-rich films with no In.", "r²SCAN": -0.15}, {"member": "cell 2, site 109", "note": "Its form is shallow in r²SCAN, and may ionise in a larger cell. Its form leaves a lasting rearrangement of the film. Its form is of a sort that in HSE06 is almost never as stable as charge +1, except in Ga-rich films with no In.", "r²SCAN": -0.02}, {"member": "cell 2, site 113", "note": "Its form is shallow in r²SCAN, and may ionise in a larger cell. Its form lies over another that a wider search found at its site. Its form is of a sort that in HSE06 is almost never as stable as charge +1, except in Ga-rich films with no In.", "r²SCAN": -0.01}, {"member": "cell 2, site 113, from a later search", "note": "Its form is of a sort that in HSE06 is almost never as stable as charge +1, except in Ga-rich films with no In.", "r²SCAN": 0.14}, {"member": "cell 2, site 82", "note": "Its form is shallow in r²SCAN, and may ionise in a larger cell. Its form is of a sort that in HSE06 is almost never as stable as charge +1, except in Ga-rich films with no In.", "r²SCAN": 0.09}, {"member": "cell 3, site 118", "note": "Its form is shallow in r²SCAN, and may ionise in a larger cell. Its form is of a sort that in HSE06 is almost never as stable as charge +1, except in Ga-rich films with no In.", "r²SCAN": -0.07}, {"member": "cell 3, site 129", "note": "Its form is shallow in r²SCAN, and may ionise in a larger cell. Its form lies over another that a wider search found at its site. Its form is of a sort that in HSE06 is almost never as stable as charge +1, except in Ga-rich films with no In.", "r²SCAN": 0.08}, {"member": "cell 3, site 129, from a later search", "note": "Its form is shallow in r²SCAN, and may ionise in a larger cell. Its form is of a sort that in HSE06 is almost never as stable as charge +1, except in Ga-rich films with no In.", "r²SCAN": 0.0}, {"member": "cell 3, site 141", "note": "Its form is shallow in r²SCAN, and may ionise in a larger cell. Its form leaves a lasting rearrangement of the film. Its form is of a sort that in HSE06 is almost never as stable as charge +1, except in Ga-rich films with no In.", "r²SCAN": 0.04}, {"member": "cell 4, site 167", "note": "Its form is shallow in r²SCAN, and may ionise in a larger cell. Its form is of a sort that in HSE06 is almost never as stable as charge +1, except in Ga-rich films with no In.", "r²SCAN": -0.17}, {"member": "cell 4, site 78", "note": "Its form is shallow in r²SCAN, and may ionise in a larger cell. Its form leaves a lasting rearrangement of the film. Its form is of a sort that in HSE06 is almost never as stable as charge +1, except in Ga-rich films with no In.", "r²SCAN": -0.07}, {"member": "cell 5, site 109", "note": "Its form is of a sort that in HSE06 is almost never as stable as charge +1, except in Ga-rich films with no In.", "r²SCAN": -0.03}, {"member": "cell 5, site 117", "note": "Its form is shallow in r²SCAN, and may ionise in a larger cell. Its form lies over another that a wider search found at its site. Its form is of a sort that in HSE06 is almost never as stable as charge +1, except in Ga-rich films with no In.", "r²SCAN": -0.02}, {"member": "cell 5, site 73", "note": "Its form is shallow in r²SCAN, and may ionise in a larger cell. Its form lies over another that a wider search found at its site. Its form is of a sort that in HSE06 is almost never as stable as charge +1, except in Ga-rich films with no In.", "r²SCAN": -0.19}, {"member": "cell 5, site 73, from a later search", "note": "Its form is shallow in r²SCAN, and may ionise in a larger cell. Its form is of a sort that in HSE06 is almost never as stable as charge +1, except in Ga-rich films with no In."}, {"member": "cell 6, site 108", "note": "Its form is shallow in r²SCAN, and may ionise in a larger cell. Its form lies over another that a wider search found at its site. Its form is of a sort that in HSE06 is almost never as stable as charge +1, except in Ga-rich films with no In.", "r²SCAN": -0.06}, {"member": "cell 6, site 118", "note": "Its form is of a sort that in HSE06 is almost never as stable as charge +1, except in Ga-rich films with no In.", "r²SCAN": 0.01}, {"member": "cell 6, site 150", "note": "Its form lies over another that a wider search found at its site. Its form is of a sort that in HSE06 is almost never as stable as charge +1, except in Ga-rich films with no In.", "r²SCAN": -0.12}, {"member": "cell 7, site 111", "note": "Its form is shallow in r²SCAN, and may ionise in a larger cell. Its form is of a sort that in HSE06 is almost never as stable as charge +1, except in Ga-rich films with no In.", "r²SCAN": 0.02}, {"member": "cell 7, site 76", "note": "Its form is of a sort that in HSE06 is almost never as stable as charge +1, except in Ga-rich films with no In.", "r²SCAN": -0.09}, {"member": "cell 7, site 80", "note": "Its form is shallow in r²SCAN, and may ionise in a larger cell. Its form leaves a lasting rearrangement of the film. Its form lies over another that a wider search found at its site. Its form is of a sort that in HSE06 is almost never as stable as charge +1, except in Ga-rich films with no In.", "r²SCAN": 0.29}, {"member": "cell 7, site 80, from a later search", "note": "Its form leaves a lasting rearrangement of the film. Its form is of a sort that in HSE06 is almost never as stable as charge +1, except in Ga-rich films with no In.", "r²SCAN": 0.06}, {"member": "cell 8, site 107", "note": "Its form is shallow in r²SCAN, and may ionise in a larger cell. Its form lies over another that a wider search found at its site. Its form is of a sort that in HSE06 is almost never as stable as charge +1, except in Ga-rich films with no In.", "r²SCAN": -0.09}, {"member": "cell 8, site 107, from a later search", "note": "Its form is shallow in r²SCAN, and may ionise in a larger cell. Its form is of a sort that in HSE06 is almost never as stable as charge +1, except in Ga-rich films with no In.", "r²SCAN": -0.11}, {"member": "cell 8, site 126", "note": "Its form is shallow in r²SCAN, and may ionise in a larger cell. Its form leaves a lasting rearrangement of the film. Its form lies over another that a wider search found at its site. Its form is of a sort that in HSE06 is almost never as stable as charge +1, except in Ga-rich films with no In.", "r²SCAN": 0.08}, {"member": "cell 8, site 126, from a later search", "note": "Its form leaves a lasting rearrangement of the film. Its form is of a sort that in HSE06 is almost never as stable as charge +1, except in Ga-rich films with no In.", "r²SCAN": -0.05}, {"member": "cell 8, site 85", "note": "Its form is shallow in r²SCAN, and may ionise in a larger cell. Its form lies over another that a wider search found at its site. Its form is of a sort that in HSE06 is almost never as stable as charge +1, except in Ga-rich films with no In.", "r²SCAN": -0.07}, {"member": "cell 8, site 85, from a later search", "note": "Its form is shallow in r²SCAN, and may ionise in a larger cell. Its form lies over another that a wider search found at its site. Its form is of a sort that in HSE06 is almost never as stable as charge +1, except in Ga-rich films with no In.", "r²SCAN": -0.12}]}, {"quantity": "the change from the perfect film in the number of the cell's O with an initial-state shift of over +0.8 eV at charge −1 (with two electrons trapped on metals)", "methods_and_checks": ["Plane-wave PAW DFT in VASP 6.6.1, with the potentials In_d, Ga_d_GW, Zn, O and H, at 450 eV, in a periodic amorphous cell of about 72 metal atoms, made self-consistent at the one k-point (¼, ¼, ¼). Each run begins with a rough one in PBEsol, which in a charged cell gives a BRMIX warning, as it starts from neutral atoms. Every run is a single point at a structure that r²SCAN relaxed in our DFT code, in a cell that a learned potential had quenched. A defect's structure is a minimum from a search about one site. It needn't be the lowest there, nor its charge the stable one. The cell has one defect for about 100 O, and a uniform background cancels any charge. Its O are matched to the perfect film's by the least movement, which also names any vacant site, and a distance from the defect is from the nearest of that site and its H. r²SCAN and LAK are meta-GGAs, and HSE06 is a screened hybrid. A shift is a core electron's binding energy, as XPS sees it, less its element's mean in the perfect cell. An initial-state shift has no hole, and is that of the depth of r²SCAN's 1s level, for the metals too. A shift with the hole comes from the cost in total energy of taking an electron from one atom's O 1s, In 3d, Ga 2p or Zn 2p shell and out of the cell, while the valence electrons relax, without spin, and the atoms and the other core electrons are held. That cost less the 1s level's depth is set against its mean over eight O, or two atoms of that metal, drawn at random from the perfect cell, and the difference is added to the initial-state shift. A defect's cell is aligned with the perfect one on the levels of the half of the atoms that lie furthest from the defect. The atoms described are any hydroxyl's O, the nearest metal to any H on metal and, where electrons are trapped, the nearby metal or pair of metals whose spheres gain most s electrons in r²SCAN. Beside an H, those must also match the metals that hold the electrons in our DFT code. If that leaves no O or no metal, the most changed one is added, which is that within 4 Å whose 1s level the defect moves most, up or down. In, Ga and Zn count as bonded to O within 2.65, 2.35 and 2.5 Å, and to H within 2.45, 2.2 and 2.25, and H to O within 1.3. An initial-state shift can have the wrong sign beside a defect: in our first 450 or so defects, r²SCAN's hole added 0.4 to 1.0 eV at a hydroxyl, and took 0.3 to 1.0 eV from a metal with trapped electrons, 0.2 ± 0.1 from a hydride's metal and 0.1 ± 0.2 from an O beside a vacancy. Beside a charged defect that was alone, with no free carriers, the shifts would be roughly 0.2 eV higher for each positive charge and lower for each negative one, which can be 100% of them, and that isn't added. The few drawn atoms leave the zero of the shifts with a hole unsure by about 0.04 eV, or 8% of a shift of 0.5 eV. In five defects' cells, a cutoff of 600 eV or four k-points moved r²SCAN's shifts by at most 0.01 eV, or 2% of their mean size. Between gases, such shifts were within about 5% of those of PySCF with all electrons, though each metal had only two or three gases. No larger cell was tried, and no second code has repeated a film. Against hydroxyls' measured O 1s shifts in eight crystalline hydroxides and oxyhydroxides, r²SCAN's were 14% (0.16 eV) off on average, mostly too small, which passes our bar of 25%. LAK's and HSE06's were 12% off. In amorphous InGaZnO₄, ZnGa₂O₄ and ZnAl₂O₄, seven separations of O 1s from a metal's line, less the same in that metal's own oxide, were 92% (0.23 eV) off in r²SCAN, which misses that bar, though the sources themselves scatter by 0.1 to 0.3 eV. The shifts of metal–metal bonds in GaSe and InSe had the right sign and were 33% too small, but are too few for a test. No shift at a vacancy or a hydride was checked."], "members": [{"member": "cell 1, site 154", "note": "Its form is shallow in r²SCAN, and may ionise in a larger cell. Its form lies over another that a wider search found at its site. Its form is of a sort that in HSE06 is almost never as stable as charge +1, except in Ga-rich films with no In.", "r²SCAN": 0.0}, {"member": "cell 1, site 154, from a later search", "note": "Its form is shallow in r²SCAN, and may ionise in a larger cell. Its form lies over another that a wider search found at its site. Its form is of a sort that in HSE06 is almost never as stable as charge +1, except in Ga-rich films with no In.", "r²SCAN": 0.0}, {"member": "cell 1, site 157", "note": "Its form leaves a lasting rearrangement of the film. Its form lies over another that a wider search found at its site. Its form is of a sort that in HSE06 is almost never as stable as charge +1, except in Ga-rich films with no In.", "r²SCAN": 1.0}, {"member": "cell 1, site 157, from a later search", "note": "Its form leaves a lasting rearrangement of the film. Its form is of a sort that in HSE06 is almost never as stable as charge +1, except in Ga-rich films with no In.", "r²SCAN": 0.0}, {"member": "cell 1, site 159", "note": "Its form is of a sort that in HSE06 is almost never as stable as charge +1, except in Ga-rich films with no In.", "r²SCAN": 0.0}, {"member": "cell 2, site 109", "note": "Its form is shallow in r²SCAN, and may ionise in a larger cell. Its form leaves a lasting rearrangement of the film. Its form is of a sort that in HSE06 is almost never as stable as charge +1, except in Ga-rich films with no In.", "r²SCAN": -1.0}, {"member": "cell 2, site 113", "note": "Its form is shallow in r²SCAN, and may ionise in a larger cell. Its form lies over another that a wider search found at its site. Its form is of a sort that in HSE06 is almost never as stable as charge +1, except in Ga-rich films with no In.", "r²SCAN": 0.0}, {"member": "cell 2, site 113, from a later search", "note": "Its form is of a sort that in HSE06 is almost never as stable as charge +1, except in Ga-rich films with no In.", "r²SCAN": 0.0}, {"member": "cell 2, site 82", "note": "Its form is shallow in r²SCAN, and may ionise in a larger cell. Its form is of a sort that in HSE06 is almost never as stable as charge +1, except in Ga-rich films with no In.", "r²SCAN": -1.0}, {"member": "cell 3, site 118", "note": "Its form is shallow in r²SCAN, and may ionise in a larger cell. Its form is of a sort that in HSE06 is almost never as stable as charge +1, except in Ga-rich films with no In.", "r²SCAN": 0.0}, {"member": "cell 3, site 129", "note": "Its form is shallow in r²SCAN, and may ionise in a larger cell. Its form lies over another that a wider search found at its site. Its form is of a sort that in HSE06 is almost never as stable as charge +1, except in Ga-rich films with no In.", "r²SCAN": 1.0}, {"member": "cell 3, site 129, from a later search", "note": "Its form is shallow in r²SCAN, and may ionise in a larger cell. Its form is of a sort that in HSE06 is almost never as stable as charge +1, except in Ga-rich films with no In.", "r²SCAN": 0.0}, {"member": "cell 3, site 141", "note": "Its form is shallow in r²SCAN, and may ionise in a larger cell. Its form leaves a lasting rearrangement of the film. Its form is of a sort that in HSE06 is almost never as stable as charge +1, except in Ga-rich films with no In.", "r²SCAN": 0.0}, {"member": "cell 4, site 167", "note": "Its form is shallow in r²SCAN, and may ionise in a larger cell. Its form is of a sort that in HSE06 is almost never as stable as charge +1, except in Ga-rich films with no In.", "r²SCAN": 0.0}, {"member": "cell 4, site 78", "note": "Its form is shallow in r²SCAN, and may ionise in a larger cell. Its form leaves a lasting rearrangement of the film. Its form is of a sort that in HSE06 is almost never as stable as charge +1, except in Ga-rich films with no In.", "r²SCAN": -1.0}, {"member": "cell 5, site 109", "note": "Its form is of a sort that in HSE06 is almost never as stable as charge +1, except in Ga-rich films with no In.", "r²SCAN": 0.0}, {"member": "cell 5, site 117", "note": "Its form is shallow in r²SCAN, and may ionise in a larger cell. Its form lies over another that a wider search found at its site. Its form is of a sort that in HSE06 is almost never as stable as charge +1, except in Ga-rich films with no In.", "r²SCAN": 0.0}, {"member": "cell 5, site 73", "note": "Its form is shallow in r²SCAN, and may ionise in a larger cell. Its form lies over another that a wider search found at its site. Its form is of a sort that in HSE06 is almost never as stable as charge +1, except in Ga-rich films with no In.", "r²SCAN": 0.0}, {"member": "cell 5, site 73, from a later search", "note": "Its form is shallow in r²SCAN, and may ionise in a larger cell. Its form is of a sort that in HSE06 is almost never as stable as charge +1, except in Ga-rich films with no In.", "r²SCAN": 1.0}, {"member": "cell 6, site 108", "note": "Its form is shallow in r²SCAN, and may ionise in a larger cell. Its form lies over another that a wider search found at its site. Its form is of a sort that in HSE06 is almost never as stable as charge +1, except in Ga-rich films with no In.", "r²SCAN": 1.0}, {"member": "cell 6, site 118", "note": "Its form is of a sort that in HSE06 is almost never as stable as charge +1, except in Ga-rich films with no In.", "r²SCAN": 0.0}, {"member": "cell 6, site 150", "note": "Its form lies over another that a wider search found at its site. Its form is of a sort that in HSE06 is almost never as stable as charge +1, except in Ga-rich films with no In.", "r²SCAN": 1.0}, {"member": "cell 7, site 111", "note": "Its form is shallow in r²SCAN, and may ionise in a larger cell. Its form is of a sort that in HSE06 is almost never as stable as charge +1, except in Ga-rich films with no In.", "r²SCAN": 0.0}, {"member": "cell 7, site 76", "note": "Its form is of a sort that in HSE06 is almost never as stable as charge +1, except in Ga-rich films with no In.", "r²SCAN": 0.0}, {"member": "cell 7, site 80", "note": "Its form is shallow in r²SCAN, and may ionise in a larger cell. Its form leaves a lasting rearrangement of the film. Its form lies over another that a wider search found at its site. Its form is of a sort that in HSE06 is almost never as stable as charge +1, except in Ga-rich films with no In.", "r²SCAN": 2.0}, {"member": "cell 7, site 80, from a later search", "note": "Its form leaves a lasting rearrangement of the film. Its form is of a sort that in HSE06 is almost never as stable as charge +1, except in Ga-rich films with no In.", "r²SCAN": 0.0}, {"member": "cell 8, site 107", "note": "Its form is shallow in r²SCAN, and may ionise in a larger cell. Its form lies over another that a wider search found at its site. Its form is of a sort that in HSE06 is almost never as stable as charge +1, except in Ga-rich films with no In.", "r²SCAN": 0.0}, {"member": "cell 8, site 107, from a later search", "note": "Its form is shallow in r²SCAN, and may ionise in a larger cell. Its form is of a sort that in HSE06 is almost never as stable as charge +1, except in Ga-rich films with no In.", "r²SCAN": 0.0}, {"member": "cell 8, site 126", "note": "Its form is shallow in r²SCAN, and may ionise in a larger cell. Its form leaves a lasting rearrangement of the film. Its form lies over another that a wider search found at its site. Its form is of a sort that in HSE06 is almost never as stable as charge +1, except in Ga-rich films with no In.", "r²SCAN": -1.0}, {"member": "cell 8, site 126, from a later search", "note": "Its form leaves a lasting rearrangement of the film. Its form is of a sort that in HSE06 is almost never as stable as charge +1, except in Ga-rich films with no In.", "r²SCAN": -1.0}, {"member": "cell 8, site 85", "note": "Its form is shallow in r²SCAN, and may ionise in a larger cell. Its form lies over another that a wider search found at its site. Its form is of a sort that in HSE06 is almost never as stable as charge +1, except in Ga-rich films with no In.", "r²SCAN": 0.0}, {"member": "cell 8, site 85, from a later search", "note": "Its form is shallow in r²SCAN, and may ionise in a larger cell. Its form lies over another that a wider search found at its site. Its form is of a sort that in HSE06 is almost never as stable as charge +1, except in Ga-rich films with no In.", "r²SCAN": 0.0}]}, {"quantity": "the change from the perfect film in the mean initial-state shift of the O within 4 Å of the defect at charge +1, in eV", "methods_and_checks": ["Plane-wave PAW DFT in VASP 6.6.1, with the potentials In_d, Ga_d_GW, Zn, O and H, at 450 eV, in a periodic amorphous cell of about 72 metal atoms, made self-consistent at the one k-point (¼, ¼, ¼). Each run begins with a rough one in PBEsol, which in a charged cell gives a BRMIX warning, as it starts from neutral atoms. Every run is a single point at a structure that r²SCAN relaxed in our DFT code, in a cell that a learned potential had quenched. A defect's structure is a minimum from a search about one site. It needn't be the lowest there, nor its charge the stable one. The cell has one defect for about 100 O, and a uniform background cancels any charge. Its O are matched to the perfect film's by the least movement, which also names any vacant site, and a distance from the defect is from the nearest of that site and its H. r²SCAN and LAK are meta-GGAs, and HSE06 is a screened hybrid. A shift is a core electron's binding energy, as XPS sees it, less its element's mean in the perfect cell. An initial-state shift has no hole, and is that of the depth of r²SCAN's 1s level, for the metals too. A shift with the hole comes from the cost in total energy of taking an electron from one atom's O 1s, In 3d, Ga 2p or Zn 2p shell and out of the cell, while the valence electrons relax, without spin, and the atoms and the other core electrons are held. That cost less the 1s level's depth is set against its mean over eight O, or two atoms of that metal, drawn at random from the perfect cell, and the difference is added to the initial-state shift. A defect's cell is aligned with the perfect one on the levels of the half of the atoms that lie furthest from the defect. The atoms described are any hydroxyl's O, the nearest metal to any H on metal and, where electrons are trapped, the nearby metal or pair of metals whose spheres gain most s electrons in r²SCAN. Beside an H, those must also match the metals that hold the electrons in our DFT code. If that leaves no O or no metal, the most changed one is added, which is that within 4 Å whose 1s level the defect moves most, up or down. In, Ga and Zn count as bonded to O within 2.65, 2.35 and 2.5 Å, and to H within 2.45, 2.2 and 2.25, and H to O within 1.3. An initial-state shift can have the wrong sign beside a defect: in our first 450 or so defects, r²SCAN's hole added 0.4 to 1.0 eV at a hydroxyl, and took 0.3 to 1.0 eV from a metal with trapped electrons, 0.2 ± 0.1 from a hydride's metal and 0.1 ± 0.2 from an O beside a vacancy. Beside a charged defect that was alone, with no free carriers, the shifts would be roughly 0.2 eV higher for each positive charge and lower for each negative one, which can be 100% of them, and that isn't added. The few drawn atoms leave the zero of the shifts with a hole unsure by about 0.04 eV, or 8% of a shift of 0.5 eV. In five defects' cells, a cutoff of 600 eV or four k-points moved r²SCAN's shifts by at most 0.01 eV, or 2% of their mean size. Between gases, such shifts were within about 5% of those of PySCF with all electrons, though each metal had only two or three gases. No larger cell was tried, and no second code has repeated a film. Against hydroxyls' measured O 1s shifts in eight crystalline hydroxides and oxyhydroxides, r²SCAN's were 14% (0.16 eV) off on average, mostly too small, which passes our bar of 25%. LAK's and HSE06's were 12% off. In amorphous InGaZnO₄, ZnGa₂O₄ and ZnAl₂O₄, seven separations of O 1s from a metal's line, less the same in that metal's own oxide, were 92% (0.23 eV) off in r²SCAN, which misses that bar, though the sources themselves scatter by 0.1 to 0.3 eV. The shifts of metal–metal bonds in GaSe and InSe had the right sign and were 33% too small, but are too few for a test. No shift at a vacancy or a hydride was checked."], "members": [{"member": "cell 1, site 154", "r²SCAN": 0.01}, {"member": "cell 1, site 157", "r²SCAN": 0.12}, {"member": "cell 1, site 159", "r²SCAN": 0.17}, {"member": "cell 2, site 109", "r²SCAN": 0.12}, {"member": "cell 2, site 113", "r²SCAN": 0.19}, {"member": "cell 2, site 82", "note": "Its form leaves a lasting rearrangement of the film.", "r²SCAN": 0.35}, {"member": "cell 3, site 118", "note": "Its form leaves a lasting rearrangement of the film.", "r²SCAN": 0.07}, {"member": "cell 3, site 129", "note": "Its form leaves a lasting rearrangement of the film.", "r²SCAN": 0.17}, {"member": "cell 3, site 141"}, {"member": "cell 4, site 122", "r²SCAN": 0.03}, {"member": "cell 4, site 167", "r²SCAN": -0.07}, {"member": "cell 4, site 78", "r²SCAN": 0.09}, {"member": "cell 5, site 109", "r²SCAN": 0.15}, {"member": "cell 5, site 117", "r²SCAN": 0.17}, {"member": "cell 5, site 73", "r²SCAN": -0.01}, {"member": "cell 6, site 108", "r²SCAN": -0.08}, {"member": "cell 6, site 118", "r²SCAN": 0.09}, {"member": "cell 6, site 150", "r²SCAN": 0.14}, {"member": "cell 7, site 111", "r²SCAN": 0.22}, {"member": "cell 7, site 76", "r²SCAN": 0.1}, {"member": "cell 7, site 80", "note": "Its form lies over another that a wider search found at its site."}, {"member": "cell 8, site 107", "note": "Its form leaves a lasting rearrangement of the film.", "r²SCAN": 0.1}, {"member": "cell 8, site 126", "note": "Its form lies over another that a wider search found at its site.", "r²SCAN": 0.17}, {"member": "cell 8, site 126, from a later search", "note": "Its form leaves a lasting rearrangement of the film.", "r²SCAN": 0.07}, {"member": "cell 8, site 85", "r²SCAN": 0.22}]}, {"quantity": "the change from the perfect film in the number of the cell's O with an initial-state shift of over +0.8 eV at charge +1", "methods_and_checks": ["Plane-wave PAW DFT in VASP 6.6.1, with the potentials In_d, Ga_d_GW, Zn, O and H, at 450 eV, in a periodic amorphous cell of about 72 metal atoms, made self-consistent at the one k-point (¼, ¼, ¼). Each run begins with a rough one in PBEsol, which in a charged cell gives a BRMIX warning, as it starts from neutral atoms. Every run is a single point at a structure that r²SCAN relaxed in our DFT code, in a cell that a learned potential had quenched. A defect's structure is a minimum from a search about one site. It needn't be the lowest there, nor its charge the stable one. The cell has one defect for about 100 O, and a uniform background cancels any charge. Its O are matched to the perfect film's by the least movement, which also names any vacant site, and a distance from the defect is from the nearest of that site and its H. r²SCAN and LAK are meta-GGAs, and HSE06 is a screened hybrid. A shift is a core electron's binding energy, as XPS sees it, less its element's mean in the perfect cell. An initial-state shift has no hole, and is that of the depth of r²SCAN's 1s level, for the metals too. A shift with the hole comes from the cost in total energy of taking an electron from one atom's O 1s, In 3d, Ga 2p or Zn 2p shell and out of the cell, while the valence electrons relax, without spin, and the atoms and the other core electrons are held. That cost less the 1s level's depth is set against its mean over eight O, or two atoms of that metal, drawn at random from the perfect cell, and the difference is added to the initial-state shift. A defect's cell is aligned with the perfect one on the levels of the half of the atoms that lie furthest from the defect. The atoms described are any hydroxyl's O, the nearest metal to any H on metal and, where electrons are trapped, the nearby metal or pair of metals whose spheres gain most s electrons in r²SCAN. Beside an H, those must also match the metals that hold the electrons in our DFT code. If that leaves no O or no metal, the most changed one is added, which is that within 4 Å whose 1s level the defect moves most, up or down. In, Ga and Zn count as bonded to O within 2.65, 2.35 and 2.5 Å, and to H within 2.45, 2.2 and 2.25, and H to O within 1.3. An initial-state shift can have the wrong sign beside a defect: in our first 450 or so defects, r²SCAN's hole added 0.4 to 1.0 eV at a hydroxyl, and took 0.3 to 1.0 eV from a metal with trapped electrons, 0.2 ± 0.1 from a hydride's metal and 0.1 ± 0.2 from an O beside a vacancy. Beside a charged defect that was alone, with no free carriers, the shifts would be roughly 0.2 eV higher for each positive charge and lower for each negative one, which can be 100% of them, and that isn't added. The few drawn atoms leave the zero of the shifts with a hole unsure by about 0.04 eV, or 8% of a shift of 0.5 eV. In five defects' cells, a cutoff of 600 eV or four k-points moved r²SCAN's shifts by at most 0.01 eV, or 2% of their mean size. Between gases, such shifts were within about 5% of those of PySCF with all electrons, though each metal had only two or three gases. No larger cell was tried, and no second code has repeated a film. Against hydroxyls' measured O 1s shifts in eight crystalline hydroxides and oxyhydroxides, r²SCAN's were 14% (0.16 eV) off on average, mostly too small, which passes our bar of 25%. LAK's and HSE06's were 12% off. In amorphous InGaZnO₄, ZnGa₂O₄ and ZnAl₂O₄, seven separations of O 1s from a metal's line, less the same in that metal's own oxide, were 92% (0.23 eV) off in r²SCAN, which misses that bar, though the sources themselves scatter by 0.1 to 0.3 eV. The shifts of metal–metal bonds in GaSe and InSe had the right sign and were 33% too small, but are too few for a test. No shift at a vacancy or a hydride was checked."], "members": [{"member": "cell 1, site 154", "r²SCAN": 1.0}, {"member": "cell 1, site 157", "r²SCAN": 0.0}, {"member": "cell 1, site 159", "r²SCAN": 1.0}, {"member": "cell 2, site 109", "r²SCAN": 0.0}, {"member": "cell 2, site 113", "r²SCAN": 1.0}, {"member": "cell 2, site 82", "note": "Its form leaves a lasting rearrangement of the film.", "r²SCAN": 4.0}, {"member": "cell 3, site 118", "note": "Its form leaves a lasting rearrangement of the film.", "r²SCAN": 2.0}, {"member": "cell 3, site 129", "note": "Its form leaves a lasting rearrangement of the film.", "r²SCAN": 1.0}, {"member": "cell 3, site 141", "r²SCAN": 0.0}, {"member": "cell 4, site 122", "r²SCAN": 0.0}, {"member": "cell 4, site 167", "r²SCAN": -1.0}, {"member": "cell 4, site 78", "r²SCAN": 0.0}, {"member": "cell 5, site 109", "r²SCAN": 1.0}, {"member": "cell 5, site 117", "r²SCAN": 1.0}, {"member": "cell 5, site 73", "r²SCAN": 0.0}, {"member": "cell 6, site 108", "r²SCAN": 0.0}, {"member": "cell 6, site 118", "r²SCAN": 1.0}, {"member": "cell 6, site 150", "r²SCAN": 0.0}, {"member": "cell 7, site 111", "r²SCAN": 1.0}, {"member": "cell 7, site 76", "r²SCAN": 0.0}, {"member": "cell 7, site 80", "note": "Its form lies over another that a wider search found at its site.", "r²SCAN": 1.0}, {"member": "cell 8, site 107", "note": "Its form leaves a lasting rearrangement of the film.", "r²SCAN": 1.0}, {"member": "cell 8, site 126", "note": "Its form lies over another that a wider search found at its site.", "r²SCAN": 0.0}, {"member": "cell 8, site 126, from a later search", "note": "Its form leaves a lasting rearrangement of the film.", "r²SCAN": 0.0}, {"member": "cell 8, site 85", "r²SCAN": 0.0}]}, {"quantity": "the Ga 2p shift of a metal with a share of the trapped electrons at charge −1 (with two electrons trapped on metals), with the hole, in eV", "methods_and_checks": ["Plane-wave PAW DFT in VASP 6.6.1, with the potentials In_d, Ga_d_GW, Zn, O and H, at 450 eV, in a periodic amorphous cell of about 72 metal atoms, made self-consistent at the one k-point (¼, ¼, ¼). Each run begins with a rough one in PBEsol, which in a charged cell gives a BRMIX warning, as it starts from neutral atoms. Every run is a single point at a structure that r²SCAN relaxed in our DFT code, in a cell that a learned potential had quenched. A defect's structure is a minimum from a search about one site. It needn't be the lowest there, nor its charge the stable one. The cell has one defect for about 100 O, and a uniform background cancels any charge. Its O are matched to the perfect film's by the least movement, which also names any vacant site, and a distance from the defect is from the nearest of that site and its H. r²SCAN and LAK are meta-GGAs, and HSE06 is a screened hybrid. A shift is a core electron's binding energy, as XPS sees it, less its element's mean in the perfect cell. An initial-state shift has no hole, and is that of the depth of r²SCAN's 1s level, for the metals too. A shift with the hole comes from the cost in total energy of taking an electron from one atom's O 1s, In 3d, Ga 2p or Zn 2p shell and out of the cell, while the valence electrons relax, without spin, and the atoms and the other core electrons are held. That cost less the 1s level's depth is set against its mean over eight O, or two atoms of that metal, drawn at random from the perfect cell, and the difference is added to the initial-state shift. A defect's cell is aligned with the perfect one on the levels of the half of the atoms that lie furthest from the defect. The atoms described are any hydroxyl's O, the nearest metal to any H on metal and, where electrons are trapped, the nearby metal or pair of metals whose spheres gain most s electrons in r²SCAN. Beside an H, those must also match the metals that hold the electrons in our DFT code. If that leaves no O or no metal, the most changed one is added, which is that within 4 Å whose 1s level the defect moves most, up or down. In, Ga and Zn count as bonded to O within 2.65, 2.35 and 2.5 Å, and to H within 2.45, 2.2 and 2.25, and H to O within 1.3. An initial-state shift can have the wrong sign beside a defect: in our first 450 or so defects, r²SCAN's hole added 0.4 to 1.0 eV at a hydroxyl, and took 0.3 to 1.0 eV from a metal with trapped electrons, 0.2 ± 0.1 from a hydride's metal and 0.1 ± 0.2 from an O beside a vacancy. Beside a charged defect that was alone, with no free carriers, the shifts would be roughly 0.2 eV higher for each positive charge and lower for each negative one, which can be 100% of them, and that isn't added. The few drawn atoms leave the zero of the shifts with a hole unsure by about 0.04 eV, or 8% of a shift of 0.5 eV. In five defects' cells, a cutoff of 600 eV or four k-points moved r²SCAN's shifts by at most 0.01 eV, or 2% of their mean size. Between gases, such shifts were within about 5% of those of PySCF with all electrons, though each metal had only two or three gases. No larger cell was tried, and no second code has repeated a film. Against hydroxyls' measured O 1s shifts in eight crystalline hydroxides and oxyhydroxides, r²SCAN's were 14% (0.16 eV) off on average, mostly too small, which passes our bar of 25%. LAK's and HSE06's were 12% off. In amorphous InGaZnO₄, ZnGa₂O₄ and ZnAl₂O₄, seven separations of O 1s from a metal's line, less the same in that metal's own oxide, were 92% (0.23 eV) off in r²SCAN, which misses that bar, though the sources themselves scatter by 0.1 to 0.3 eV. The shifts of metal–metal bonds in GaSe and InSe had the right sign and were 33% too small, but are too few for a test. No shift at a vacancy or a hydride was checked."], "members": [{"member": "cell 1, site 154, Ga 50 (3 O)", "note": "Its form is shallow in r²SCAN, and may ionise in a larger cell. Its form lies over another that a wider search found at its site. Its form is of a sort that in HSE06 is almost never as stable as charge +1, except in Ga-rich films with no In.", "LAK": -0.92, "HSE06": -0.95}, {"member": "cell 1, site 157, Ga 48 (3 O)", "note": "Its form leaves a lasting rearrangement of the film. Its form lies over another that a wider search found at its site. Its form is of a sort that in HSE06 is almost never as stable as charge +1, except in Ga-rich films with no In.", "r²SCAN": 0.05, "LAK": 0.02, "HSE06": 0.06}, {"member": "cell 1, site 157, from a later search, Ga 48 (3 O)", "note": "Its form leaves a lasting rearrangement of the film. Its form is of a sort that in HSE06 is almost never as stable as charge +1, except in Ga-rich films with no In.", "r²SCAN": -0.21, "LAK": -0.26, "HSE06": -0.21}, {"member": "cell 2, site 113, from a later search, Ga 48 (4 O)", "note": "Its form is of a sort that in HSE06 is almost never as stable as charge +1, except in Ga-rich films with no In.", "r²SCAN": 0.01, "LAK": 0.0, "HSE06": -0.03}, {"member": "cell 3, site 118, Ga 51 (3 O and 1 H)", "note": "Its form is shallow in r²SCAN, and may ionise in a larger cell. Its form is of a sort that in HSE06 is almost never as stable as charge +1, except in Ga-rich films with no In.", "LAK": -0.49, "HSE06": -0.45}, {"member": "cell 3, site 129, from a later search, Ga 56 (3 O)", "note": "Its form is shallow in r²SCAN, and may ionise in a larger cell. Its form is of a sort that in HSE06 is almost never as stable as charge +1, except in Ga-rich films with no In.", "r²SCAN": -0.68, "LAK": -0.69, "HSE06": -0.76}, {"member": "cell 4, site 167, Ga 43 (3 O)", "note": "Its form is shallow in r²SCAN, and may ionise in a larger cell. Its form is of a sort that in HSE06 is almost never as stable as charge +1, except in Ga-rich films with no In.", "r²SCAN": -0.72, "LAK": -0.78, "HSE06": -0.77}, {"member": "cell 5, site 109, Ga 39 (3 O)", "note": "Its form is of a sort that in HSE06 is almost never as stable as charge +1, except in Ga-rich films with no In.", "r²SCAN": -0.28, "LAK": -0.31, "HSE06": -0.3}, {"member": "cell 5, site 73, Ga 42 (2 O)", "note": "Its form is shallow in r²SCAN, and may ionise in a larger cell. Its form lies over another that a wider search found at its site. Its form is of a sort that in HSE06 is almost never as stable as charge +1, except in Ga-rich films with no In.", "r²SCAN": -0.4, "LAK": -0.4}, {"member": "cell 5, site 73, from a later search, Ga 42 (3 O)", "note": "Its form is shallow in r²SCAN, and may ionise in a larger cell. Its form is of a sort that in HSE06 is almost never as stable as charge +1, except in Ga-rich films with no In.", "r²SCAN": -0.73, "LAK": -0.81, "HSE06": -0.76}, {"member": "cell 6, site 108, Ga 58 (3 O)", "note": "Its form is shallow in r²SCAN, and may ionise in a larger cell. Its form lies over another that a wider search found at its site. Its form is of a sort that in HSE06 is almost never as stable as charge +1, except in Ga-rich films with no In.", "r²SCAN": -0.86, "LAK": -0.93, "HSE06": -0.98}, {"member": "cell 6, site 118, Ga 39 (3 O)", "note": "Its form is of a sort that in HSE06 is almost never as stable as charge +1, except in Ga-rich films with no In.", "r²SCAN": -0.34, "LAK": -0.36, "HSE06": -0.37}, {"member": "cell 7, site 80, Ga 38 (3 O)", "note": "Its form is shallow in r²SCAN, and may ionise in a larger cell. Its form leaves a lasting rearrangement of the film. Its form lies over another that a wider search found at its site. Its form is of a sort that in HSE06 is almost never as stable as charge +1, except in Ga-rich films with no In.", "r²SCAN": -0.57, "LAK": -0.61, "HSE06": -0.66}, {"member": "cell 7, site 80, Ga 50 (3 O)", "note": "Its form is shallow in r²SCAN, and may ionise in a larger cell. Its form leaves a lasting rearrangement of the film. Its form lies over another that a wider search found at its site. Its form is of a sort that in HSE06 is almost never as stable as charge +1, except in Ga-rich films with no In.", "r²SCAN": -0.45, "LAK": -0.51, "HSE06": -0.52}, {"member": "cell 7, site 80, from a later search, Ga 46 (3 O)", "note": "Its form leaves a lasting rearrangement of the film. Its form is of a sort that in HSE06 is almost never as stable as charge +1, except in Ga-rich films with no In.", "r²SCAN": -0.57, "LAK": -0.63, "HSE06": -0.65}, {"member": "cell 7, site 80, from a later search, Ga 54 (3 O)", "note": "Its form leaves a lasting rearrangement of the film. Its form is of a sort that in HSE06 is almost never as stable as charge +1, except in Ga-rich films with no In.", "r²SCAN": -0.31, "LAK": -0.36, "HSE06": -0.37}, {"member": "cell 8, site 107, from a later search, Ga 54 (4 O)", "note": "Its form is shallow in r²SCAN, and may ionise in a larger cell. Its form is of a sort that in HSE06 is almost never as stable as charge +1, except in Ga-rich films with no In.", "r²SCAN": 0.07, "LAK": 0.07, "HSE06": 0.08}, {"member": "cell 8, site 126, from a later search, Ga 50 (4 O)", "note": "Its form leaves a lasting rearrangement of the film. Its form is of a sort that in HSE06 is almost never as stable as charge +1, except in Ga-rich films with no In.", "r²SCAN": -0.49, "LAK": -0.53, "HSE06": -0.51}]}, {"quantity": "the In 3d shift of the nearest metal to an H on metal at charge −1 (with two electrons trapped on metals), with the hole, in eV", "methods_and_checks": ["Plane-wave PAW DFT in VASP 6.6.1, with the potentials In_d, Ga_d_GW, Zn, O and H, at 450 eV, in a periodic amorphous cell of about 72 metal atoms, made self-consistent at the one k-point (¼, ¼, ¼). Each run begins with a rough one in PBEsol, which in a charged cell gives a BRMIX warning, as it starts from neutral atoms. Every run is a single point at a structure that r²SCAN relaxed in our DFT code, in a cell that a learned potential had quenched. A defect's structure is a minimum from a search about one site. It needn't be the lowest there, nor its charge the stable one. The cell has one defect for about 100 O, and a uniform background cancels any charge. Its O are matched to the perfect film's by the least movement, which also names any vacant site, and a distance from the defect is from the nearest of that site and its H. r²SCAN and LAK are meta-GGAs, and HSE06 is a screened hybrid. A shift is a core electron's binding energy, as XPS sees it, less its element's mean in the perfect cell. An initial-state shift has no hole, and is that of the depth of r²SCAN's 1s level, for the metals too. A shift with the hole comes from the cost in total energy of taking an electron from one atom's O 1s, In 3d, Ga 2p or Zn 2p shell and out of the cell, while the valence electrons relax, without spin, and the atoms and the other core electrons are held. That cost less the 1s level's depth is set against its mean over eight O, or two atoms of that metal, drawn at random from the perfect cell, and the difference is added to the initial-state shift. A defect's cell is aligned with the perfect one on the levels of the half of the atoms that lie furthest from the defect. The atoms described are any hydroxyl's O, the nearest metal to any H on metal and, where electrons are trapped, the nearby metal or pair of metals whose spheres gain most s electrons in r²SCAN. Beside an H, those must also match the metals that hold the electrons in our DFT code. If that leaves no O or no metal, the most changed one is added, which is that within 4 Å whose 1s level the defect moves most, up or down. In, Ga and Zn count as bonded to O within 2.65, 2.35 and 2.5 Å, and to H within 2.45, 2.2 and 2.25, and H to O within 1.3. An initial-state shift can have the wrong sign beside a defect: in our first 450 or so defects, r²SCAN's hole added 0.4 to 1.0 eV at a hydroxyl, and took 0.3 to 1.0 eV from a metal with trapped electrons, 0.2 ± 0.1 from a hydride's metal and 0.1 ± 0.2 from an O beside a vacancy. Beside a charged defect that was alone, with no free carriers, the shifts would be roughly 0.2 eV higher for each positive charge and lower for each negative one, which can be 100% of them, and that isn't added. The few drawn atoms leave the zero of the shifts with a hole unsure by about 0.04 eV, or 8% of a shift of 0.5 eV. In five defects' cells, a cutoff of 600 eV or four k-points moved r²SCAN's shifts by at most 0.01 eV, or 2% of their mean size. Between gases, such shifts were within about 5% of those of PySCF with all electrons, though each metal had only two or three gases. No larger cell was tried, and no second code has repeated a film. Against hydroxyls' measured O 1s shifts in eight crystalline hydroxides and oxyhydroxides, r²SCAN's were 14% (0.16 eV) off on average, mostly too small, which passes our bar of 25%. LAK's and HSE06's were 12% off. In amorphous InGaZnO₄, ZnGa₂O₄ and ZnAl₂O₄, seven separations of O 1s from a metal's line, less the same in that metal's own oxide, were 92% (0.23 eV) off in r²SCAN, which misses that bar, though the sources themselves scatter by 0.1 to 0.3 eV. The shifts of metal–metal bonds in GaSe and InSe had the right sign and were 33% too small, but are too few for a test. No shift at a vacancy or a hydride was checked."], "members": [{"member": "cell 1, site 154, In 31 (4 O and 1 H)", "note": "Its form is shallow in r²SCAN, and may ionise in a larger cell. Its form lies over another that a wider search found at its site. Its form is of a sort that in HSE06 is almost never as stable as charge +1, except in Ga-rich films with no In.", "r²SCAN": -0.05, "LAK": -0.08, "HSE06": -0.06}, {"member": "cell 1, site 157, In 17 (4 O and 1 H)", "note": "Its form leaves a lasting rearrangement of the film. Its form lies over another that a wider search found at its site. Its form is of a sort that in HSE06 is almost never as stable as charge +1, except in Ga-rich films with no In.", "r²SCAN": -0.24, "LAK": -0.26, "HSE06": -0.29}, {"member": "cell 1, site 157, from a later search, In 17 (4 O and 1 H)", "note": "Its form leaves a lasting rearrangement of the film. Its form is of a sort that in HSE06 is almost never as stable as charge +1, except in Ga-rich films with no In.", "r²SCAN": -0.25, "LAK": -0.26, "HSE06": -0.3}, {"member": "cell 2, site 109, In 13 (5 O and 1 H)", "note": "Its form is shallow in r²SCAN, and may ionise in a larger cell. Its form leaves a lasting rearrangement of the film. Its form is of a sort that in HSE06 is almost never as stable as charge +1, except in Ga-rich films with no In.", "r²SCAN": -0.19, "LAK": -0.21, "HSE06": -0.22}, {"member": "cell 2, site 82, In 3 (4 O and 1 H)", "note": "Its form is shallow in r²SCAN, and may ionise in a larger cell. Its form is of a sort that in HSE06 is almost never as stable as charge +1, except in Ga-rich films with no In.", "r²SCAN": 0.55, "LAK": 0.55, "HSE06": 0.55}, {"member": "cell 4, site 167, In 21 (4 O and 1 H)", "note": "Its form is shallow in r²SCAN, and may ionise in a larger cell. Its form is of a sort that in HSE06 is almost never as stable as charge +1, except in Ga-rich films with no In.", "r²SCAN": -0.37, "LAK": -0.4, "HSE06": -0.4}, {"member": "cell 5, site 73, In 27 (5 O and 1 H)", "note": "Its form is shallow in r²SCAN, and may ionise in a larger cell. Its form lies over another that a wider search found at its site. Its form is of a sort that in HSE06 is almost never as stable as charge +1, except in Ga-rich films with no In.", "r²SCAN": -0.29, "LAK": -0.31, "HSE06": -0.32}, {"member": "cell 5, site 73, from a later search, In 1 (4 O and 1 H)", "note": "Its form is shallow in r²SCAN, and may ionise in a larger cell. Its form is of a sort that in HSE06 is almost never as stable as charge +1, except in Ga-rich films with no In.", "r²SCAN": 0.07, "LAK": 0.08, "HSE06": 0.05}, {"member": "cell 7, site 76, In 27 (5 O and 1 H)", "note": "Its form is of a sort that in HSE06 is almost never as stable as charge +1, except in Ga-rich films with no In.", "r²SCAN": -0.37, "LAK": -0.41, "HSE06": -0.4}, {"member": "cell 7, site 80, from a later search, In 15 (4 O and 1 H)", "note": "Its form leaves a lasting rearrangement of the film. Its form is of a sort that in HSE06 is almost never as stable as charge +1, except in Ga-rich films with no In.", "r²SCAN": -0.09, "LAK": -0.09, "HSE06": -0.11}, {"member": "cell 8, site 85, In 34 (4 O and 1 H)", "note": "Its form is shallow in r²SCAN, and may ionise in a larger cell. Its form lies over another that a wider search found at its site. Its form is of a sort that in HSE06 is almost never as stable as charge +1, except in Ga-rich films with no In.", "r²SCAN": -0.11, "LAK": -0.15}, {"member": "cell 8, site 85, from a later search, In 20 (4 O and 1 H)", "note": "Its form is shallow in r²SCAN, and may ionise in a larger cell. Its form lies over another that a wider search found at its site. Its form is of a sort that in HSE06 is almost never as stable as charge +1, except in Ga-rich films with no In.", "r²SCAN": -0.16, "LAK": -0.17, "HSE06": -0.23}]}, {"quantity": "the In 3d shift of a metal with a share of the trapped electrons at charge −1 (with two electrons trapped on metals), with the hole, in eV", "methods_and_checks": ["Plane-wave PAW DFT in VASP 6.6.1, with the potentials In_d, Ga_d_GW, Zn, O and H, at 450 eV, in a periodic amorphous cell of about 72 metal atoms, made self-consistent at the one k-point (¼, ¼, ¼). Each run begins with a rough one in PBEsol, which in a charged cell gives a BRMIX warning, as it starts from neutral atoms. Every run is a single point at a structure that r²SCAN relaxed in our DFT code, in a cell that a learned potential had quenched. A defect's structure is a minimum from a search about one site. It needn't be the lowest there, nor its charge the stable one. The cell has one defect for about 100 O, and a uniform background cancels any charge. Its O are matched to the perfect film's by the least movement, which also names any vacant site, and a distance from the defect is from the nearest of that site and its H. r²SCAN and LAK are meta-GGAs, and HSE06 is a screened hybrid. A shift is a core electron's binding energy, as XPS sees it, less its element's mean in the perfect cell. An initial-state shift has no hole, and is that of the depth of r²SCAN's 1s level, for the metals too. A shift with the hole comes from the cost in total energy of taking an electron from one atom's O 1s, In 3d, Ga 2p or Zn 2p shell and out of the cell, while the valence electrons relax, without spin, and the atoms and the other core electrons are held. That cost less the 1s level's depth is set against its mean over eight O, or two atoms of that metal, drawn at random from the perfect cell, and the difference is added to the initial-state shift. A defect's cell is aligned with the perfect one on the levels of the half of the atoms that lie furthest from the defect. The atoms described are any hydroxyl's O, the nearest metal to any H on metal and, where electrons are trapped, the nearby metal or pair of metals whose spheres gain most s electrons in r²SCAN. Beside an H, those must also match the metals that hold the electrons in our DFT code. If that leaves no O or no metal, the most changed one is added, which is that within 4 Å whose 1s level the defect moves most, up or down. In, Ga and Zn count as bonded to O within 2.65, 2.35 and 2.5 Å, and to H within 2.45, 2.2 and 2.25, and H to O within 1.3. An initial-state shift can have the wrong sign beside a defect: in our first 450 or so defects, r²SCAN's hole added 0.4 to 1.0 eV at a hydroxyl, and took 0.3 to 1.0 eV from a metal with trapped electrons, 0.2 ± 0.1 from a hydride's metal and 0.1 ± 0.2 from an O beside a vacancy. Beside a charged defect that was alone, with no free carriers, the shifts would be roughly 0.2 eV higher for each positive charge and lower for each negative one, which can be 100% of them, and that isn't added. The few drawn atoms leave the zero of the shifts with a hole unsure by about 0.04 eV, or 8% of a shift of 0.5 eV. In five defects' cells, a cutoff of 600 eV or four k-points moved r²SCAN's shifts by at most 0.01 eV, or 2% of their mean size. Between gases, such shifts were within about 5% of those of PySCF with all electrons, though each metal had only two or three gases. No larger cell was tried, and no second code has repeated a film. Against hydroxyls' measured O 1s shifts in eight crystalline hydroxides and oxyhydroxides, r²SCAN's were 14% (0.16 eV) off on average, mostly too small, which passes our bar of 25%. LAK's and HSE06's were 12% off. In amorphous InGaZnO₄, ZnGa₂O₄ and ZnAl₂O₄, seven separations of O 1s from a metal's line, less the same in that metal's own oxide, were 92% (0.23 eV) off in r²SCAN, which misses that bar, though the sources themselves scatter by 0.1 to 0.3 eV. The shifts of metal–metal bonds in GaSe and InSe had the right sign and were 33% too small, but are too few for a test. No shift at a vacancy or a hydride was checked."], "members": [{"member": "cell 1, site 154, In 8 (4 O and 1 H)", "note": "Its form is shallow in r²SCAN, and may ionise in a larger cell. Its form lies over another that a wider search found at its site. Its form is of a sort that in HSE06 is almost never as stable as charge +1, except in Ga-rich films with no In.", "r²SCAN": -0.45, "LAK": -0.49, "HSE06": -0.51}, {"member": "cell 1, site 154, from a later search, In 30 (5 O)", "note": "Its form is shallow in r²SCAN, and may ionise in a larger cell. Its form lies over another that a wider search found at its site. Its form is of a sort that in HSE06 is almost never as stable as charge +1, except in Ga-rich films with no In.", "r²SCAN": -0.4, "HSE06": -0.51}, {"member": "cell 1, site 154, from a later search, In 8 (4 O)", "note": "Its form is shallow in r²SCAN, and may ionise in a larger cell. Its form lies over another that a wider search found at its site. Its form is of a sort that in HSE06 is almost never as stable as charge +1, except in Ga-rich films with no In.", "r²SCAN": -0.71, "LAK": -0.73, "HSE06": -0.85}, {"member": "cell 1, site 157, In 7 (3 O)", "note": "Its form leaves a lasting rearrangement of the film. Its form lies over another that a wider search found at its site. Its form is of a sort that in HSE06 is almost never as stable as charge +1, except in Ga-rich films with no In.", "r²SCAN": -0.08, "LAK": -0.09, "HSE06": -0.11}, {"member": "cell 1, site 157, from a later search, In 7 (3 O)", "note": "Its form leaves a lasting rearrangement of the film. Its form is of a sort that in HSE06 is almost never as stable as charge +1, except in Ga-rich films with no In.", "r²SCAN": -0.12, "LAK": -0.14, "HSE06": -0.16}, {"member": "cell 1, site 159, In 15 (3 O)", "note": "Its form is of a sort that in HSE06 is almost never as stable as charge +1, except in Ga-rich films with no In.", "HSE06": -0.47}, {"member": "cell 1, site 159, In 33 (4 O)", "note": "Its form is of a sort that in HSE06 is almost never as stable as charge +1, except in Ga-rich films with no In.", "r²SCAN": -0.47, "LAK": -0.48, "HSE06": -0.53}, {"member": "cell 2, site 109, In 0 (5 O)", "note": "Its form is shallow in r²SCAN, and may ionise in a larger cell. Its form leaves a lasting rearrangement of the film. Its form is of a sort that in HSE06 is almost never as stable as charge +1, except in Ga-rich films with no In.", "r²SCAN": -0.82, "LAK": -0.84, "HSE06": -0.99}, {"member": "cell 2, site 113, In 0 (4 O)", "note": "Its form is shallow in r²SCAN, and may ionise in a larger cell. Its form lies over another that a wider search found at its site. Its form is of a sort that in HSE06 is almost never as stable as charge +1, except in Ga-rich films with no In.", "r²SCAN": -0.92, "LAK": -0.98, "HSE06": -1.05}, {"member": "cell 2, site 113, In 14 (5 O)", "note": "Its form is shallow in r²SCAN, and may ionise in a larger cell. Its form lies over another that a wider search found at its site. Its form is of a sort that in HSE06 is almost never as stable as charge +1, except in Ga-rich films with no In.", "r²SCAN": -0.73, "LAK": -0.79}, {"member": "cell 2, site 113, from a later search, In 19 (3 O and 1 H)", "note": "Its form is of a sort that in HSE06 is almost never as stable as charge +1, except in Ga-rich films with no In.", "r²SCAN": -0.33, "LAK": -0.36, "HSE06": -0.38}, {"member": "cell 2, site 82, In 1 (4 O)", "note": "Its form is shallow in r²SCAN, and may ionise in a larger cell. Its form is of a sort that in HSE06 is almost never as stable as charge +1, except in Ga-rich films with no In.", "r²SCAN": -0.63, "LAK": -0.66, "HSE06": -0.7}, {"member": "cell 2, site 82, In 10 (6 O)", "note": "Its form is shallow in r²SCAN, and may ionise in a larger cell. Its form is of a sort that in HSE06 is almost never as stable as charge +1, except in Ga-rich films with no In.", "r²SCAN": -0.07, "LAK": -0.07, "HSE06": -0.14}, {"member": "cell 3, site 118, In 29 (3 O)", "note": "Its form is shallow in r²SCAN, and may ionise in a larger cell. Its form is of a sort that in HSE06 is almost never as stable as charge +1, except in Ga-rich films with no In.", "r²SCAN": -0.35, "LAK": -0.37, "HSE06": -0.37}, {"member": "cell 3, site 129, In 23 (3 O)", "note": "Its form is shallow in r²SCAN, and may ionise in a larger cell. Its form lies over another that a wider search found at its site. Its form is of a sort that in HSE06 is almost never as stable as charge +1, except in Ga-rich films with no In.", "r²SCAN": -0.72, "LAK": -0.74, "HSE06": -0.83}, {"member": "cell 3, site 141, In 11 (5 O)", "note": "Its form is shallow in r²SCAN, and may ionise in a larger cell. Its form leaves a lasting rearrangement of the film. Its form is of a sort that in HSE06 is almost never as stable as charge +1, except in Ga-rich films with no In.", "r²SCAN": -0.25, "LAK": -0.23, "HSE06": -0.29}, {"member": "cell 3, site 141, In 24 (5 O)", "note": "Its form is shallow in r²SCAN, and may ionise in a larger cell. Its form leaves a lasting rearrangement of the film. Its form is of a sort that in HSE06 is almost never as stable as charge +1, except in Ga-rich films with no In.", "r²SCAN": -0.56, "LAK": -0.6, "HSE06": -0.6}, {"member": "cell 4, site 167, In 10 (4 O)", "note": "Its form is shallow in r²SCAN, and may ionise in a larger cell. Its form is of a sort that in HSE06 is almost never as stable as charge +1, except in Ga-rich films with no In.", "r²SCAN": -0.6, "LAK": -0.64, "HSE06": -0.67}, {"member": "cell 4, site 78, In 27 (4 O and 1 H)", "note": "Its form is shallow in r²SCAN, and may ionise in a larger cell. Its form leaves a lasting rearrangement of the film. Its form is of a sort that in HSE06 is almost never as stable as charge +1, except in Ga-rich films with no In.", "LAK": -0.2, "HSE06": -0.14}, {"member": "cell 4, site 78, In 30 (3 O)", "note": "Its form is shallow in r²SCAN, and may ionise in a larger cell. Its form leaves a lasting rearrangement of the film. Its form is of a sort that in HSE06 is almost never as stable as charge +1, except in Ga-rich films with no In.", "r²SCAN": -0.07, "LAK": -0.06, "HSE06": -0.08}, {"member": "cell 5, site 109, In 7 (4 O)", "note": "Its form is of a sort that in HSE06 is almost never as stable as charge +1, except in Ga-rich films with no In.", "r²SCAN": -0.14, "LAK": -0.12, "HSE06": -0.16}, {"member": "cell 5, site 117, In 5 (3 O)", "note": "Its form is shallow in r²SCAN, and may ionise in a larger cell. Its form lies over another that a wider search found at its site. Its form is of a sort that in HSE06 is almost never as stable as charge +1, except in Ga-rich films with no In.", "r²SCAN": -0.8, "HSE06": -0.92}, {"member": "cell 5, site 73, from a later search, In 27 (4 O and 1 H)", "note": "Its form is shallow in r²SCAN, and may ionise in a larger cell. Its form is of a sort that in HSE06 is almost never as stable as charge +1, except in Ga-rich films with no In.", "r²SCAN": -0.48, "LAK": -0.51, "HSE06": -0.55}, {"member": "cell 6, site 108, In 2 (5 O)", "note": "Its form is shallow in r²SCAN, and may ionise in a larger cell. Its form lies over another that a wider search found at its site. Its form is of a sort that in HSE06 is almost never as stable as charge +1, except in Ga-rich films with no In.", "r²SCAN": -0.93, "LAK": -0.98, "HSE06": -1.09}, {"member": "cell 6, site 150, In 11 (4 O)", "note": "Its form lies over another that a wider search found at its site. Its form is of a sort that in HSE06 is almost never as stable as charge +1, except in Ga-rich films with no In.", "r²SCAN": -0.04, "LAK": -0.07, "HSE06": -0.07}, {"member": "cell 6, site 150, In 5 (4 O)", "note": "Its form lies over another that a wider search found at its site. Its form is of a sort that in HSE06 is almost never as stable as charge +1, except in Ga-rich films with no In.", "r²SCAN": -0.36, "LAK": -0.41, "HSE06": -0.41}, {"member": "cell 7, site 111, In 0 (5 O)", "note": "Its form is shallow in r²SCAN, and may ionise in a larger cell. Its form is of a sort that in HSE06 is almost never as stable as charge +1, except in Ga-rich films with no In.", "r²SCAN": -0.29, "LAK": -0.35, "HSE06": -0.34}, {"member": "cell 7, site 111, In 28 (3 O)", "note": "Its form is shallow in r²SCAN, and may ionise in a larger cell. Its form is of a sort that in HSE06 is almost never as stable as charge +1, except in Ga-rich films with no In.", "r²SCAN": -0.8, "LAK": -0.84, "HSE06": -0.86}, {"member": "cell 7, site 76, In 14 (4 O)", "note": "Its form is of a sort that in HSE06 is almost never as stable as charge +1, except in Ga-rich films with no In.", "r²SCAN": -0.2, "LAK": -0.22, "HSE06": -0.23}, {"member": "cell 7, site 76, In 31 (3 O)", "note": "Its form is of a sort that in HSE06 is almost never as stable as charge +1, except in Ga-rich films with no In.", "r²SCAN": -0.17, "LAK": -0.18, "HSE06": -0.18}, {"member": "cell 8, site 107, In 22 (5 O)", "note": "Its form is shallow in r²SCAN, and may ionise in a larger cell. Its form lies over another that a wider search found at its site. Its form is of a sort that in HSE06 is almost never as stable as charge +1, except in Ga-rich films with no In.", "r²SCAN": -0.15, "LAK": -0.14, "HSE06": -0.2}, {"member": "cell 8, site 107, In 35 (4 O)", "note": "Its form is shallow in r²SCAN, and may ionise in a larger cell. Its form lies over another that a wider search found at its site. Its form is of a sort that in HSE06 is almost never as stable as charge +1, except in Ga-rich films with no In.", "r²SCAN": -0.7, "LAK": -0.74, "HSE06": -0.76}, {"member": "cell 8, site 107, from a later search, In 17 (4 O)", "note": "Its form is shallow in r²SCAN, and may ionise in a larger cell. Its form is of a sort that in HSE06 is almost never as stable as charge +1, except in Ga-rich films with no In.", "r²SCAN": 0.0, "LAK": -0.02, "HSE06": -0.02}, {"member": "cell 8, site 126, In 15 (4 O)", "note": "Its form is shallow in r²SCAN, and may ionise in a larger cell. Its form leaves a lasting rearrangement of the film. Its form lies over another that a wider search found at its site. Its form is of a sort that in HSE06 is almost never as stable as charge +1, except in Ga-rich films with no In.", "LAK": -0.41, "HSE06": -0.46}, {"member": "cell 8, site 126, In 5 (5 O)", "note": "Its form is shallow in r²SCAN, and may ionise in a larger cell. Its form leaves a lasting rearrangement of the film. Its form lies over another that a wider search found at its site. Its form is of a sort that in HSE06 is almost never as stable as charge +1, except in Ga-rich films with no In.", "r²SCAN": -0.23, "LAK": -0.25, "HSE06": -0.25}, {"member": "cell 8, site 126, from a later search, In 15 (4 O)", "note": "Its form leaves a lasting rearrangement of the film. Its form is of a sort that in HSE06 is almost never as stable as charge +1, except in Ga-rich films with no In.", "r²SCAN": -0.14, "LAK": -0.1, "HSE06": -0.17}, {"member": "cell 8, site 85, In 20 (3 O)", "note": "Its form is shallow in r²SCAN, and may ionise in a larger cell. Its form lies over another that a wider search found at its site. Its form is of a sort that in HSE06 is almost never as stable as charge +1, except in Ga-rich films with no In.", "r²SCAN": -1.01, "LAK": -1.02, "HSE06": -1.13}, {"member": "cell 8, site 85, from a later search, In 1 (5 O)", "note": "Its form is shallow in r²SCAN, and may ionise in a larger cell. Its form lies over another that a wider search found at its site. Its form is of a sort that in HSE06 is almost never as stable as charge +1, except in Ga-rich films with no In.", "r²SCAN": -0.32, "LAK": -0.35, "HSE06": -0.37}, {"member": "cell 8, site 85, from a later search, In 34 (4 O)", "note": "Its form is shallow in r²SCAN, and may ionise in a larger cell. Its form lies over another that a wider search found at its site. Its form is of a sort that in HSE06 is almost never as stable as charge +1, except in Ga-rich films with no In.", "r²SCAN": -0.68, "LAK": -0.72, "HSE06": -0.75}]}, {"quantity": "the In 3d shift of the nearest metal to an H on metal at charge +1, with the hole, in eV", "methods_and_checks": ["Plane-wave PAW DFT in VASP 6.6.1, with the potentials In_d, Ga_d_GW, Zn, O and H, at 450 eV, in a periodic amorphous cell of about 72 metal atoms, made self-consistent at the one k-point (¼, ¼, ¼). Each run begins with a rough one in PBEsol, which in a charged cell gives a BRMIX warning, as it starts from neutral atoms. Every run is a single point at a structure that r²SCAN relaxed in our DFT code, in a cell that a learned potential had quenched. A defect's structure is a minimum from a search about one site. It needn't be the lowest there, nor its charge the stable one. The cell has one defect for about 100 O, and a uniform background cancels any charge. Its O are matched to the perfect film's by the least movement, which also names any vacant site, and a distance from the defect is from the nearest of that site and its H. r²SCAN and LAK are meta-GGAs, and HSE06 is a screened hybrid. A shift is a core electron's binding energy, as XPS sees it, less its element's mean in the perfect cell. An initial-state shift has no hole, and is that of the depth of r²SCAN's 1s level, for the metals too. A shift with the hole comes from the cost in total energy of taking an electron from one atom's O 1s, In 3d, Ga 2p or Zn 2p shell and out of the cell, while the valence electrons relax, without spin, and the atoms and the other core electrons are held. That cost less the 1s level's depth is set against its mean over eight O, or two atoms of that metal, drawn at random from the perfect cell, and the difference is added to the initial-state shift. A defect's cell is aligned with the perfect one on the levels of the half of the atoms that lie furthest from the defect. The atoms described are any hydroxyl's O, the nearest metal to any H on metal and, where electrons are trapped, the nearby metal or pair of metals whose spheres gain most s electrons in r²SCAN. Beside an H, those must also match the metals that hold the electrons in our DFT code. If that leaves no O or no metal, the most changed one is added, which is that within 4 Å whose 1s level the defect moves most, up or down. In, Ga and Zn count as bonded to O within 2.65, 2.35 and 2.5 Å, and to H within 2.45, 2.2 and 2.25, and H to O within 1.3. An initial-state shift can have the wrong sign beside a defect: in our first 450 or so defects, r²SCAN's hole added 0.4 to 1.0 eV at a hydroxyl, and took 0.3 to 1.0 eV from a metal with trapped electrons, 0.2 ± 0.1 from a hydride's metal and 0.1 ± 0.2 from an O beside a vacancy. Beside a charged defect that was alone, with no free carriers, the shifts would be roughly 0.2 eV higher for each positive charge and lower for each negative one, which can be 100% of them, and that isn't added. The few drawn atoms leave the zero of the shifts with a hole unsure by about 0.04 eV, or 8% of a shift of 0.5 eV. In five defects' cells, a cutoff of 600 eV or four k-points moved r²SCAN's shifts by at most 0.01 eV, or 2% of their mean size. Between gases, such shifts were within about 5% of those of PySCF with all electrons, though each metal had only two or three gases. No larger cell was tried, and no second code has repeated a film. Against hydroxyls' measured O 1s shifts in eight crystalline hydroxides and oxyhydroxides, r²SCAN's were 14% (0.16 eV) off on average, mostly too small, which passes our bar of 25%. LAK's and HSE06's were 12% off. In amorphous InGaZnO₄, ZnGa₂O₄ and ZnAl₂O₄, seven separations of O 1s from a metal's line, less the same in that metal's own oxide, were 92% (0.23 eV) off in r²SCAN, which misses that bar, though the sources themselves scatter by 0.1 to 0.3 eV. The shifts of metal–metal bonds in GaSe and InSe had the right sign and were 33% too small, but are too few for a test. No shift at a vacancy or a hydride was checked."], "members": [{"member": "cell 1, site 154, In 8 (4 O and 1 H)", "r²SCAN": 0.15, "LAK": 0.14}, {"member": "cell 1, site 159, In 33 (5 O and 1 H)", "r²SCAN": 0.0, "LAK": 0.02, "HSE06": -0.03}, {"member": "cell 2, site 109, In 13 (5 O and 1 H)", "r²SCAN": -0.02, "LAK": -0.02, "HSE06": -0.03}, {"member": "cell 2, site 113, In 19 (5 O and 1 H)", "r²SCAN": 0.0, "LAK": 0.0, "HSE06": -0.03}, {"member": "cell 2, site 82, In 3 (4 O and 1 H)", "note": "Its form leaves a lasting rearrangement of the film.", "r²SCAN": 0.81, "LAK": 0.82, "HSE06": 0.85}, {"member": "cell 4, site 122, In 35 (5 O and 1 H)"}, {"member": "cell 4, site 167, In 21 (4 O and 1 H)", "r²SCAN": -0.25, "LAK": -0.29, "HSE06": -0.25}, {"member": "cell 5, site 73, In 27 (5 O and 1 H)", "LAK": -0.14, "HSE06": -0.14}, {"member": "cell 7, site 76, In 14 (5 O and 1 H)", "r²SCAN": 0.06, "LAK": 0.04, "HSE06": 0.03}, {"member": "cell 8, site 85, In 34 (4 O and 1 H)", "r²SCAN": 0.17, "LAK": 0.16, "HSE06": 0.19}]}, {"quantity": "the O 1s shift of the most changed O within 4 Å at charge −1 (with two electrons trapped on metals), with the hole, in eV", "methods_and_checks": ["Plane-wave PAW DFT in VASP 6.6.1, with the potentials In_d, Ga_d_GW, Zn, O and H, at 450 eV, in a periodic amorphous cell of about 72 metal atoms, made self-consistent at the one k-point (¼, ¼, ¼). Each run begins with a rough one in PBEsol, which in a charged cell gives a BRMIX warning, as it starts from neutral atoms. Every run is a single point at a structure that r²SCAN relaxed in our DFT code, in a cell that a learned potential had quenched. A defect's structure is a minimum from a search about one site. It needn't be the lowest there, nor its charge the stable one. The cell has one defect for about 100 O, and a uniform background cancels any charge. Its O are matched to the perfect film's by the least movement, which also names any vacant site, and a distance from the defect is from the nearest of that site and its H. r²SCAN and LAK are meta-GGAs, and HSE06 is a screened hybrid. A shift is a core electron's binding energy, as XPS sees it, less its element's mean in the perfect cell. An initial-state shift has no hole, and is that of the depth of r²SCAN's 1s level, for the metals too. A shift with the hole comes from the cost in total energy of taking an electron from one atom's O 1s, In 3d, Ga 2p or Zn 2p shell and out of the cell, while the valence electrons relax, without spin, and the atoms and the other core electrons are held. That cost less the 1s level's depth is set against its mean over eight O, or two atoms of that metal, drawn at random from the perfect cell, and the difference is added to the initial-state shift. A defect's cell is aligned with the perfect one on the levels of the half of the atoms that lie furthest from the defect. The atoms described are any hydroxyl's O, the nearest metal to any H on metal and, where electrons are trapped, the nearby metal or pair of metals whose spheres gain most s electrons in r²SCAN. Beside an H, those must also match the metals that hold the electrons in our DFT code. If that leaves no O or no metal, the most changed one is added, which is that within 4 Å whose 1s level the defect moves most, up or down. In, Ga and Zn count as bonded to O within 2.65, 2.35 and 2.5 Å, and to H within 2.45, 2.2 and 2.25, and H to O within 1.3. An initial-state shift can have the wrong sign beside a defect: in our first 450 or so defects, r²SCAN's hole added 0.4 to 1.0 eV at a hydroxyl, and took 0.3 to 1.0 eV from a metal with trapped electrons, 0.2 ± 0.1 from a hydride's metal and 0.1 ± 0.2 from an O beside a vacancy. Beside a charged defect that was alone, with no free carriers, the shifts would be roughly 0.2 eV higher for each positive charge and lower for each negative one, which can be 100% of them, and that isn't added. The few drawn atoms leave the zero of the shifts with a hole unsure by about 0.04 eV, or 8% of a shift of 0.5 eV. In five defects' cells, a cutoff of 600 eV or four k-points moved r²SCAN's shifts by at most 0.01 eV, or 2% of their mean size. Between gases, such shifts were within about 5% of those of PySCF with all electrons, though each metal had only two or three gases. No larger cell was tried, and no second code has repeated a film. Against hydroxyls' measured O 1s shifts in eight crystalline hydroxides and oxyhydroxides, r²SCAN's were 14% (0.16 eV) off on average, mostly too small, which passes our bar of 25%. LAK's and HSE06's were 12% off. In amorphous InGaZnO₄, ZnGa₂O₄ and ZnAl₂O₄, seven separations of O 1s from a metal's line, less the same in that metal's own oxide, were 92% (0.23 eV) off in r²SCAN, which misses that bar, though the sources themselves scatter by 0.1 to 0.3 eV. The shifts of metal–metal bonds in GaSe and InSe had the right sign and were 33% too small, but are too few for a test. No shift at a vacancy or a hydride was checked."], "members": [{"member": "cell 1, site 154, O 130 (In2Ga)", "note": "Its form is shallow in r²SCAN, and may ionise in a larger cell. Its form lies over another that a wider search found at its site. Its form is of a sort that in HSE06 is almost never as stable as charge +1, except in Ga-rich films with no In.", "r²SCAN": -0.77, "LAK": -0.79, "HSE06": -0.8}, {"member": "cell 1, site 154, from a later search, O 163 (In3Ga)", "note": "Its form is shallow in r²SCAN, and may ionise in a larger cell. Its form lies over another that a wider search found at its site. Its form is of a sort that in HSE06 is almost never as stable as charge +1, except in Ga-rich films with no In.", "LAK": -0.14, "HSE06": -0.16}, {"member": "cell 1, site 157, O 110 (In2Ga)", "note": "Its form leaves a lasting rearrangement of the film. Its form lies over another that a wider search found at its site. Its form is of a sort that in HSE06 is almost never as stable as charge +1, except in Ga-rich films with no In.", "r²SCAN": -0.54, "LAK": -0.52, "HSE06": -0.56}, {"member": "cell 1, site 157, from a later search, O 110 (In2Ga)", "note": "Its form leaves a lasting rearrangement of the film. Its form is of a sort that in HSE06 is almost never as stable as charge +1, except in Ga-rich films with no In.", "r²SCAN": -0.56, "LAK": -0.55, "HSE06": -0.59}, {"member": "cell 1, site 159, O 93 (In2Ga)", "note": "Its form is of a sort that in HSE06 is almost never as stable as charge +1, except in Ga-rich films with no In.", "r²SCAN": -0.66, "LAK": -0.67, "HSE06": -0.69}, {"member": "cell 2, site 109, O 119 (In3Zn)", "note": "Its form is shallow in r²SCAN, and may ionise in a larger cell. Its form leaves a lasting rearrangement of the film. Its form is of a sort that in HSE06 is almost never as stable as charge +1, except in Ga-rich films with no In.", "r²SCAN": 0.15, "LAK": 0.15, "HSE06": 0.21}, {"member": "cell 2, site 113, O 146 (In3Ga)", "note": "Its form is shallow in r²SCAN, and may ionise in a larger cell. Its form lies over another that a wider search found at its site. Its form is of a sort that in HSE06 is almost never as stable as charge +1, except in Ga-rich films with no In.", "r²SCAN": -0.19, "LAK": -0.23, "HSE06": -0.24}, {"member": "cell 2, site 113, from a later search, O 99 (In2GaZn)", "note": "Its form is of a sort that in HSE06 is almost never as stable as charge +1, except in Ga-rich films with no In.", "r²SCAN": 0.74, "LAK": 0.76, "HSE06": 0.79}, {"member": "cell 2, site 82, O 172 (In5)", "note": "Its form is shallow in r²SCAN, and may ionise in a larger cell. Its form is of a sort that in HSE06 is almost never as stable as charge +1, except in Ga-rich films with no In.", "r²SCAN": -0.63, "LAK": -0.67, "HSE06": -0.63}, {"member": "cell 3, site 118, O 125 (InGaZn)", "note": "Its form is shallow in r²SCAN, and may ionise in a larger cell. Its form is of a sort that in HSE06 is almost never as stable as charge +1, except in Ga-rich films with no In.", "r²SCAN": -0.57, "LAK": -0.6, "HSE06": -0.6}, {"member": "cell 3, site 129, O 128 (In3Zn)", "note": "Its form is shallow in r²SCAN, and may ionise in a larger cell. Its form lies over another that a wider search found at its site. Its form is of a sort that in HSE06 is almost never as stable as charge +1, except in Ga-rich films with no In.", "r²SCAN": 0.03, "LAK": 0.01, "HSE06": 0.06}, {"member": "cell 3, site 129, from a later search, O 109 (In2GaZn)", "note": "Its form is shallow in r²SCAN, and may ionise in a larger cell. Its form is of a sort that in HSE06 is almost never as stable as charge +1, except in Ga-rich films with no In.", "r²SCAN": 0.06, "LAK": 0.05, "HSE06": 0.07}, {"member": "cell 3, site 141, O 96 (InGa2)", "note": "Its form is shallow in r²SCAN, and may ionise in a larger cell. Its form leaves a lasting rearrangement of the film. Its form is of a sort that in HSE06 is almost never as stable as charge +1, except in Ga-rich films with no In.", "r²SCAN": 0.24, "LAK": 0.25, "HSE06": 0.24}, {"member": "cell 4, site 167, O 160 (In3Zn)", "note": "Its form is shallow in r²SCAN, and may ionise in a larger cell. Its form is of a sort that in HSE06 is almost never as stable as charge +1, except in Ga-rich films with no In.", "r²SCAN": -0.78, "LAK": -0.82, "HSE06": -0.81}, {"member": "cell 4, site 78, O 148 (In2GaZn)", "note": "Its form is shallow in r²SCAN, and may ionise in a larger cell. Its form leaves a lasting rearrangement of the film. Its form is of a sort that in HSE06 is almost never as stable as charge +1, except in Ga-rich films with no In.", "r²SCAN": -0.47, "LAK": -0.55, "HSE06": -0.5}, {"member": "cell 5, site 109, O 165 (In2Ga2)", "note": "Its form is of a sort that in HSE06 is almost never as stable as charge +1, except in Ga-rich films with no In.", "r²SCAN": 0.11, "LAK": 0.08, "HSE06": 0.12}, {"member": "cell 5, site 117, O 113 (In2Ga)", "note": "Its form is shallow in r²SCAN, and may ionise in a larger cell. Its form lies over another that a wider search found at its site. Its form is of a sort that in HSE06 is almost never as stable as charge +1, except in Ga-rich films with no In.", "r²SCAN": -0.78, "LAK": -0.78, "HSE06": -0.8}, {"member": "cell 5, site 73, O 76 (In3)", "note": "Its form is shallow in r²SCAN, and may ionise in a larger cell. Its form lies over another that a wider search found at its site. Its form is of a sort that in HSE06 is almost never as stable as charge +1, except in Ga-rich films with no In.", "r²SCAN": -1.04, "LAK": -1.06, "HSE06": -1.07}, {"member": "cell 5, site 73, from a later search, O 124 (In3)", "note": "Its form is shallow in r²SCAN, and may ionise in a larger cell. Its form is of a sort that in HSE06 is almost never as stable as charge +1, except in Ga-rich films with no In.", "r²SCAN": -0.89, "LAK": -0.92, "HSE06": -0.92}, {"member": "cell 6, site 108, O 93 (InGaZn)", "note": "Its form is shallow in r²SCAN, and may ionise in a larger cell. Its form lies over another that a wider search found at its site. Its form is of a sort that in HSE06 is almost never as stable as charge +1, except in Ga-rich films with no In.", "r²SCAN": 0.08, "LAK": 0.08, "HSE06": 0.06}, {"member": "cell 6, site 118, O 73 (InGa2Zn)", "note": "Its form is of a sort that in HSE06 is almost never as stable as charge +1, except in Ga-rich films with no In.", "r²SCAN": -0.01, "LAK": -0.01, "HSE06": -0.02}, {"member": "cell 6, site 150, O 86 (In2Zn2)", "note": "Its form lies over another that a wider search found at its site. Its form is of a sort that in HSE06 is almost never as stable as charge +1, except in Ga-rich films with no In.", "r²SCAN": -0.83, "LAK": -0.9, "HSE06": -0.89}, {"member": "cell 7, site 111, O 141 (In2Ga)", "note": "Its form is shallow in r²SCAN, and may ionise in a larger cell. Its form is of a sort that in HSE06 is almost never as stable as charge +1, except in Ga-rich films with no In.", "LAK": -0.49, "HSE06": -0.47}, {"member": "cell 7, site 76, O 88 (In3)", "note": "Its form is of a sort that in HSE06 is almost never as stable as charge +1, except in Ga-rich films with no In.", "r²SCAN": -0.76, "LAK": -0.79, "HSE06": -0.78}, {"member": "cell 7, site 80, O 126 (In2Ga)", "note": "Its form is shallow in r²SCAN, and may ionise in a larger cell. Its form leaves a lasting rearrangement of the film. Its form lies over another that a wider search found at its site. Its form is of a sort that in HSE06 is almost never as stable as charge +1, except in Ga-rich films with no In.", "r²SCAN": 0.47, "LAK": 0.51, "HSE06": 0.5}, {"member": "cell 7, site 80, from a later search, O 126 (In2Ga)", "note": "Its form leaves a lasting rearrangement of the film. Its form is of a sort that in HSE06 is almost never as stable as charge +1, except in Ga-rich films with no In.", "r²SCAN": 0.05, "LAK": 0.03, "HSE06": 0.06}, {"member": "cell 8, site 107, O 115 (InGaZn)", "note": "Its form is shallow in r²SCAN, and may ionise in a larger cell. Its form lies over another that a wider search found at its site. Its form is of a sort that in HSE06 is almost never as stable as charge +1, except in Ga-rich films with no In.", "r²SCAN": -0.52, "LAK": -0.56, "HSE06": -0.55}, {"member": "cell 8, site 107, from a later search, O 104 (In3)", "note": "Its form is shallow in r²SCAN, and may ionise in a larger cell. Its form is of a sort that in HSE06 is almost never as stable as charge +1, except in Ga-rich films with no In.", "r²SCAN": -0.82, "LAK": -0.83, "HSE06": -0.84}, {"member": "cell 8, site 126, O 141 (In2Zn2)", "note": "Its form is shallow in r²SCAN, and may ionise in a larger cell. Its form leaves a lasting rearrangement of the film. Its form lies over another that a wider search found at its site. Its form is of a sort that in HSE06 is almost never as stable as charge +1, except in Ga-rich films with no In.", "r²SCAN": -0.15, "LAK": -0.18, "HSE06": -0.17}, {"member": "cell 8, site 126, from a later search, O 80 (InGa2Zn)", "note": "Its form leaves a lasting rearrangement of the film. Its form is of a sort that in HSE06 is almost never as stable as charge +1, except in Ga-rich films with no In.", "r²SCAN": 0.76, "LAK": 0.76, "HSE06": 0.77}, {"member": "cell 8, site 85, O 97 (InGaZn)", "note": "Its form is shallow in r²SCAN, and may ionise in a larger cell. Its form lies over another that a wider search found at its site. Its form is of a sort that in HSE06 is almost never as stable as charge +1, except in Ga-rich films with no In.", "r²SCAN": -0.63, "LAK": -0.67, "HSE06": -0.72}, {"member": "cell 8, site 85, from a later search, O 97 (InGaZn)", "note": "Its form is shallow in r²SCAN, and may ionise in a larger cell. Its form lies over another that a wider search found at its site. Its form is of a sort that in HSE06 is almost never as stable as charge +1, except in Ga-rich films with no In.", "r²SCAN": -0.46, "LAK": -0.46, "HSE06": -0.51}]}, {"quantity": "the O 1s shift of the most changed O within 4 Å at charge +1, with the hole, in eV", "methods_and_checks": ["Plane-wave PAW DFT in VASP 6.6.1, with the potentials In_d, Ga_d_GW, Zn, O and H, at 450 eV, in a periodic amorphous cell of about 72 metal atoms, made self-consistent at the one k-point (¼, ¼, ¼). Each run begins with a rough one in PBEsol, which in a charged cell gives a BRMIX warning, as it starts from neutral atoms. Every run is a single point at a structure that r²SCAN relaxed in our DFT code, in a cell that a learned potential had quenched. A defect's structure is a minimum from a search about one site. It needn't be the lowest there, nor its charge the stable one. The cell has one defect for about 100 O, and a uniform background cancels any charge. Its O are matched to the perfect film's by the least movement, which also names any vacant site, and a distance from the defect is from the nearest of that site and its H. r²SCAN and LAK are meta-GGAs, and HSE06 is a screened hybrid. A shift is a core electron's binding energy, as XPS sees it, less its element's mean in the perfect cell. An initial-state shift has no hole, and is that of the depth of r²SCAN's 1s level, for the metals too. A shift with the hole comes from the cost in total energy of taking an electron from one atom's O 1s, In 3d, Ga 2p or Zn 2p shell and out of the cell, while the valence electrons relax, without spin, and the atoms and the other core electrons are held. That cost less the 1s level's depth is set against its mean over eight O, or two atoms of that metal, drawn at random from the perfect cell, and the difference is added to the initial-state shift. A defect's cell is aligned with the perfect one on the levels of the half of the atoms that lie furthest from the defect. The atoms described are any hydroxyl's O, the nearest metal to any H on metal and, where electrons are trapped, the nearby metal or pair of metals whose spheres gain most s electrons in r²SCAN. Beside an H, those must also match the metals that hold the electrons in our DFT code. If that leaves no O or no metal, the most changed one is added, which is that within 4 Å whose 1s level the defect moves most, up or down. In, Ga and Zn count as bonded to O within 2.65, 2.35 and 2.5 Å, and to H within 2.45, 2.2 and 2.25, and H to O within 1.3. An initial-state shift can have the wrong sign beside a defect: in our first 450 or so defects, r²SCAN's hole added 0.4 to 1.0 eV at a hydroxyl, and took 0.3 to 1.0 eV from a metal with trapped electrons, 0.2 ± 0.1 from a hydride's metal and 0.1 ± 0.2 from an O beside a vacancy. Beside a charged defect that was alone, with no free carriers, the shifts would be roughly 0.2 eV higher for each positive charge and lower for each negative one, which can be 100% of them, and that isn't added. The few drawn atoms leave the zero of the shifts with a hole unsure by about 0.04 eV, or 8% of a shift of 0.5 eV. In five defects' cells, a cutoff of 600 eV or four k-points moved r²SCAN's shifts by at most 0.01 eV, or 2% of their mean size. Between gases, such shifts were within about 5% of those of PySCF with all electrons, though each metal had only two or three gases. No larger cell was tried, and no second code has repeated a film. Against hydroxyls' measured O 1s shifts in eight crystalline hydroxides and oxyhydroxides, r²SCAN's were 14% (0.16 eV) off on average, mostly too small, which passes our bar of 25%. LAK's and HSE06's were 12% off. In amorphous InGaZnO₄, ZnGa₂O₄ and ZnAl₂O₄, seven separations of O 1s from a metal's line, less the same in that metal's own oxide, were 92% (0.23 eV) off in r²SCAN, which misses that bar, though the sources themselves scatter by 0.1 to 0.3 eV. The shifts of metal–metal bonds in GaSe and InSe had the right sign and were 33% too small, but are too few for a test. No shift at a vacancy or a hydride was checked."], "members": [{"member": "cell 1, site 154, O 142 (In2Ga)", "r²SCAN": 0.51, "LAK": 0.54, "HSE06": 0.54}, {"member": "cell 1, site 157, O 133 (InGa2Zn)", "r²SCAN": 1.57, "LAK": 1.57, "HSE06": 1.63}, {"member": "cell 1, site 159, O 92 (Ga3)", "r²SCAN": 1.13, "LAK": 1.17, "HSE06": 1.15}, {"member": "cell 2, site 109, O 152 (InGa2)", "r²SCAN": -0.19, "LAK": -0.17, "HSE06": -0.18}, {"member": "cell 2, site 113, O 90 (Ga3)", "r²SCAN": 1.15, "LAK": 1.18, "HSE06": 1.19}, {"member": "cell 2, site 82, O 153 (In2Ga2)", "note": "Its form leaves a lasting rearrangement of the film.", "r²SCAN": 0.3, "LAK": 0.31, "HSE06": 0.35}, {"member": "cell 3, site 118, O 170 (InGa2Zn)", "note": "Its form leaves a lasting rearrangement of the film.", "r²SCAN": 0.81, "LAK": 0.83, "HSE06": 0.83}, {"member": "cell 3, site 129, O 130 (In3Ga)", "note": "Its form leaves a lasting rearrangement of the film.", "r²SCAN": 0.77, "LAK": 0.81, "HSE06": 0.82}, {"member": "cell 3, site 141, O 145 (InGa2Zn)", "HSE06": 0.45}, {"member": "cell 4, site 122, O 126 (InGa2)", "r²SCAN": -0.79, "LAK": -0.83, "HSE06": -0.82}, {"member": "cell 4, site 167, O 94 (In2Ga)", "r²SCAN": -0.24, "LAK": -0.24, "HSE06": -0.23}, {"member": "cell 4, site 78, O 77 (In2Zn)", "r²SCAN": 0.07, "LAK": 0.07, "HSE06": 0.09}, {"member": "cell 5, site 109, O 146 (In2Ga2)", "r²SCAN": 1.31, "LAK": 1.34, "HSE06": 1.35}, {"member": "cell 5, site 117, O 76 (In4)", "HSE06": 0.46}, {"member": "cell 5, site 73, O 141 (Ga3)"}, {"member": "cell 6, site 108, O 128 (InGa2)", "r²SCAN": 0.19, "LAK": 0.19, "HSE06": 0.2}, {"member": "cell 6, site 118, O 156 (InGaZn)", "r²SCAN": 0.47, "LAK": 0.49, "HSE06": 0.48}, {"member": "cell 6, site 150, O 94 (In3Ga)", "r²SCAN": 0.6, "LAK": 0.6, "HSE06": 0.63}, {"member": "cell 7, site 111, O 155 (In3Ga)", "r²SCAN": -0.39, "LAK": -0.4, "HSE06": -0.4}, {"member": "cell 7, site 76, O 106 (In3Ga)", "r²SCAN": 0.62, "LAK": 0.62, "HSE06": 0.66}, {"member": "cell 7, site 80, O 84 (In2Ga2)", "note": "Its form lies over another that a wider search found at its site."}, {"member": "cell 8, site 107, O 87 (In2Ga2)", "note": "Its form leaves a lasting rearrangement of the film.", "r²SCAN": 0.9, "LAK": 0.92, "HSE06": 0.94}, {"member": "cell 8, site 126, O 135 (In2GaZn)", "note": "Its form lies over another that a wider search found at its site.", "r²SCAN": 0.25, "LAK": 0.25, "HSE06": 0.25}, {"member": "cell 8, site 126, from a later search, O 135 (In2GaZn)", "note": "Its form leaves a lasting rearrangement of the film.", "r²SCAN": 0.4, "LAK": 0.4, "HSE06": 0.41}, {"member": "cell 8, site 85, O 101 (In3Ga)", "r²SCAN": -0.11, "LAK": -0.09, "HSE06": -0.11}]}, {"quantity": "the Ga 2p shift of the nearest metal to an H on metal at charge −1 (with two electrons trapped on metals), with the hole, in eV", "methods_and_checks": ["Plane-wave PAW DFT in VASP 6.6.1, with the potentials In_d, Ga_d_GW, Zn, O and H, at 450 eV, in a periodic amorphous cell of about 72 metal atoms, made self-consistent at the one k-point (¼, ¼, ¼). Each run begins with a rough one in PBEsol, which in a charged cell gives a BRMIX warning, as it starts from neutral atoms. Every run is a single point at a structure that r²SCAN relaxed in our DFT code, in a cell that a learned potential had quenched. A defect's structure is a minimum from a search about one site. It needn't be the lowest there, nor its charge the stable one. The cell has one defect for about 100 O, and a uniform background cancels any charge. Its O are matched to the perfect film's by the least movement, which also names any vacant site, and a distance from the defect is from the nearest of that site and its H. r²SCAN and LAK are meta-GGAs, and HSE06 is a screened hybrid. A shift is a core electron's binding energy, as XPS sees it, less its element's mean in the perfect cell. An initial-state shift has no hole, and is that of the depth of r²SCAN's 1s level, for the metals too. A shift with the hole comes from the cost in total energy of taking an electron from one atom's O 1s, In 3d, Ga 2p or Zn 2p shell and out of the cell, while the valence electrons relax, without spin, and the atoms and the other core electrons are held. That cost less the 1s level's depth is set against its mean over eight O, or two atoms of that metal, drawn at random from the perfect cell, and the difference is added to the initial-state shift. A defect's cell is aligned with the perfect one on the levels of the half of the atoms that lie furthest from the defect. The atoms described are any hydroxyl's O, the nearest metal to any H on metal and, where electrons are trapped, the nearby metal or pair of metals whose spheres gain most s electrons in r²SCAN. Beside an H, those must also match the metals that hold the electrons in our DFT code. If that leaves no O or no metal, the most changed one is added, which is that within 4 Å whose 1s level the defect moves most, up or down. In, Ga and Zn count as bonded to O within 2.65, 2.35 and 2.5 Å, and to H within 2.45, 2.2 and 2.25, and H to O within 1.3. An initial-state shift can have the wrong sign beside a defect: in our first 450 or so defects, r²SCAN's hole added 0.4 to 1.0 eV at a hydroxyl, and took 0.3 to 1.0 eV from a metal with trapped electrons, 0.2 ± 0.1 from a hydride's metal and 0.1 ± 0.2 from an O beside a vacancy. Beside a charged defect that was alone, with no free carriers, the shifts would be roughly 0.2 eV higher for each positive charge and lower for each negative one, which can be 100% of them, and that isn't added. The few drawn atoms leave the zero of the shifts with a hole unsure by about 0.04 eV, or 8% of a shift of 0.5 eV. In five defects' cells, a cutoff of 600 eV or four k-points moved r²SCAN's shifts by at most 0.01 eV, or 2% of their mean size. Between gases, such shifts were within about 5% of those of PySCF with all electrons, though each metal had only two or three gases. No larger cell was tried, and no second code has repeated a film. Against hydroxyls' measured O 1s shifts in eight crystalline hydroxides and oxyhydroxides, r²SCAN's were 14% (0.16 eV) off on average, mostly too small, which passes our bar of 25%. LAK's and HSE06's were 12% off. In amorphous InGaZnO₄, ZnGa₂O₄ and ZnAl₂O₄, seven separations of O 1s from a metal's line, less the same in that metal's own oxide, were 92% (0.23 eV) off in r²SCAN, which misses that bar, though the sources themselves scatter by 0.1 to 0.3 eV. The shifts of metal–metal bonds in GaSe and InSe had the right sign and were 33% too small, but are too few for a test. No shift at a vacancy or a hydride was checked."], "members": [{"member": "cell 1, site 154, from a later search, Ga 50 (3 O and 1 H)", "note": "Its form is shallow in r²SCAN, and may ionise in a larger cell. Its form lies over another that a wider search found at its site. Its form is of a sort that in HSE06 is almost never as stable as charge +1, except in Ga-rich films with no In.", "r²SCAN": -0.36, "LAK": -0.41}, {"member": "cell 1, site 159, Ga 41 (4 O and 1 H)", "note": "Its form is of a sort that in HSE06 is almost never as stable as charge +1, except in Ga-rich films with no In.", "r²SCAN": -0.46, "LAK": -0.46, "HSE06": -0.48}, {"member": "cell 2, site 113, Ga 48 (4 O and 1 H)", "note": "Its form is shallow in r²SCAN, and may ionise in a larger cell. Its form lies over another that a wider search found at its site. Its form is of a sort that in HSE06 is almost never as stable as charge +1, except in Ga-rich films with no In.", "r²SCAN": 0.37, "LAK": 0.41, "HSE06": 0.37}, {"member": "cell 3, site 118, Ga 57 (4 O and 1 H)", "note": "Its form is shallow in r²SCAN, and may ionise in a larger cell. Its form is of a sort that in HSE06 is almost never as stable as charge +1, except in Ga-rich films with no In.", "r²SCAN": -0.46, "LAK": -0.46, "HSE06": -0.51}, {"member": "cell 3, site 129, Ga 56 (3 O and 1 H)", "note": "Its form is shallow in r²SCAN, and may ionise in a larger cell. Its form lies over another that a wider search found at its site. Its form is of a sort that in HSE06 is almost never as stable as charge +1, except in Ga-rich films with no In.", "r²SCAN": 0.3, "LAK": 0.31, "HSE06": 0.31}, {"member": "cell 3, site 129, from a later search, Ga 47 (4 O and 1 H)", "note": "Its form is shallow in r²SCAN, and may ionise in a larger cell. Its form is of a sort that in HSE06 is almost never as stable as charge +1, except in Ga-rich films with no In.", "r²SCAN": -0.23, "LAK": -0.23, "HSE06": -0.24}, {"member": "cell 3, site 141, Ga 53 (4 O and 1 H)", "note": "Its form is shallow in r²SCAN, and may ionise in a larger cell. Its form leaves a lasting rearrangement of the film. Its form is of a sort that in HSE06 is almost never as stable as charge +1, except in Ga-rich films with no In.", "r²SCAN": 0.17, "LAK": 0.2, "HSE06": 0.18}, {"member": "cell 4, site 78, Ga 53 (4 O and 1 H)", "note": "Its form is shallow in r²SCAN, and may ionise in a larger cell. Its form leaves a lasting rearrangement of the film. Its form is of a sort that in HSE06 is almost never as stable as charge +1, except in Ga-rich films with no In.", "r²SCAN": -0.06, "LAK": -0.03, "HSE06": -0.09}, {"member": "cell 5, site 117, Ga 47 (4 O and 1 H)", "note": "Its form is shallow in r²SCAN, and may ionise in a larger cell. Its form lies over another that a wider search found at its site. Its form is of a sort that in HSE06 is almost never as stable as charge +1, except in Ga-rich films with no In.", "r²SCAN": -0.27, "LAK": -0.26, "HSE06": -0.28}, {"member": "cell 6, site 108, Ga 41 (3 O and 1 H)", "note": "Its form is shallow in r²SCAN, and may ionise in a larger cell. Its form lies over another that a wider search found at its site. Its form is of a sort that in HSE06 is almost never as stable as charge +1, except in Ga-rich films with no In.", "r²SCAN": -0.32, "LAK": -0.35, "HSE06": -0.35}, {"member": "cell 6, site 118, Ga 54 (3 O and 1 H)", "note": "Its form is of a sort that in HSE06 is almost never as stable as charge +1, except in Ga-rich films with no In.", "r²SCAN": -0.24, "LAK": -0.25, "HSE06": -0.24}, {"member": "cell 6, site 150, Ga 59 (3 O and 1 H)", "note": "Its form lies over another that a wider search found at its site. Its form is of a sort that in HSE06 is almost never as stable as charge +1, except in Ga-rich films with no In.", "r²SCAN": 0.23, "LAK": 0.22, "HSE06": 0.25}, {"member": "cell 7, site 111, Ga 38 (4 O and 1 H)", "note": "Its form is shallow in r²SCAN, and may ionise in a larger cell. Its form is of a sort that in HSE06 is almost never as stable as charge +1, except in Ga-rich films with no In.", "r²SCAN": -0.22, "LAK": -0.2, "HSE06": -0.26}, {"member": "cell 7, site 80, Ga 54 (3 O and 1 H)", "note": "Its form is shallow in r²SCAN, and may ionise in a larger cell. Its form leaves a lasting rearrangement of the film. Its form lies over another that a wider search found at its site. Its form is of a sort that in HSE06 is almost never as stable as charge +1, except in Ga-rich films with no In.", "r²SCAN": 0.61, "LAK": 0.61, "HSE06": 0.64}, {"member": "cell 8, site 126, from a later search, Ga 56 (3 O and 1 H)", "note": "Its form leaves a lasting rearrangement of the film. Its form is of a sort that in HSE06 is almost never as stable as charge +1, except in Ga-rich films with no In.", "r²SCAN": 0.05, "LAK": 0.02, "HSE06": 0.01}]}, {"quantity": "the Ga 2p shift of the nearest metal to an H on metal at charge +1, with the hole, in eV", "methods_and_checks": ["Plane-wave PAW DFT in VASP 6.6.1, with the potentials In_d, Ga_d_GW, Zn, O and H, at 450 eV, in a periodic amorphous cell of about 72 metal atoms, made self-consistent at the one k-point (¼, ¼, ¼). Each run begins with a rough one in PBEsol, which in a charged cell gives a BRMIX warning, as it starts from neutral atoms. Every run is a single point at a structure that r²SCAN relaxed in our DFT code, in a cell that a learned potential had quenched. A defect's structure is a minimum from a search about one site. It needn't be the lowest there, nor its charge the stable one. The cell has one defect for about 100 O, and a uniform background cancels any charge. Its O are matched to the perfect film's by the least movement, which also names any vacant site, and a distance from the defect is from the nearest of that site and its H. r²SCAN and LAK are meta-GGAs, and HSE06 is a screened hybrid. A shift is a core electron's binding energy, as XPS sees it, less its element's mean in the perfect cell. An initial-state shift has no hole, and is that of the depth of r²SCAN's 1s level, for the metals too. A shift with the hole comes from the cost in total energy of taking an electron from one atom's O 1s, In 3d, Ga 2p or Zn 2p shell and out of the cell, while the valence electrons relax, without spin, and the atoms and the other core electrons are held. That cost less the 1s level's depth is set against its mean over eight O, or two atoms of that metal, drawn at random from the perfect cell, and the difference is added to the initial-state shift. A defect's cell is aligned with the perfect one on the levels of the half of the atoms that lie furthest from the defect. The atoms described are any hydroxyl's O, the nearest metal to any H on metal and, where electrons are trapped, the nearby metal or pair of metals whose spheres gain most s electrons in r²SCAN. Beside an H, those must also match the metals that hold the electrons in our DFT code. If that leaves no O or no metal, the most changed one is added, which is that within 4 Å whose 1s level the defect moves most, up or down. In, Ga and Zn count as bonded to O within 2.65, 2.35 and 2.5 Å, and to H within 2.45, 2.2 and 2.25, and H to O within 1.3. An initial-state shift can have the wrong sign beside a defect: in our first 450 or so defects, r²SCAN's hole added 0.4 to 1.0 eV at a hydroxyl, and took 0.3 to 1.0 eV from a metal with trapped electrons, 0.2 ± 0.1 from a hydride's metal and 0.1 ± 0.2 from an O beside a vacancy. Beside a charged defect that was alone, with no free carriers, the shifts would be roughly 0.2 eV higher for each positive charge and lower for each negative one, which can be 100% of them, and that isn't added. The few drawn atoms leave the zero of the shifts with a hole unsure by about 0.04 eV, or 8% of a shift of 0.5 eV. In five defects' cells, a cutoff of 600 eV or four k-points moved r²SCAN's shifts by at most 0.01 eV, or 2% of their mean size. Between gases, such shifts were within about 5% of those of PySCF with all electrons, though each metal had only two or three gases. No larger cell was tried, and no second code has repeated a film. Against hydroxyls' measured O 1s shifts in eight crystalline hydroxides and oxyhydroxides, r²SCAN's were 14% (0.16 eV) off on average, mostly too small, which passes our bar of 25%. LAK's and HSE06's were 12% off. In amorphous InGaZnO₄, ZnGa₂O₄ and ZnAl₂O₄, seven separations of O 1s from a metal's line, less the same in that metal's own oxide, were 92% (0.23 eV) off in r²SCAN, which misses that bar, though the sources themselves scatter by 0.1 to 0.3 eV. The shifts of metal–metal bonds in GaSe and InSe had the right sign and were 33% too small, but are too few for a test. No shift at a vacancy or a hydride was checked."], "members": [{"member": "cell 1, site 157, Ga 48 (3 O and 1 H)", "r²SCAN": -0.11}, {"member": "cell 3, site 118, Ga 59 (4 O and 1 H)", "note": "Its form leaves a lasting rearrangement of the film.", "r²SCAN": -0.45, "LAK": -0.45, "HSE06": -0.47}, {"member": "cell 3, site 129, Ga 56 (3 O and 1 H)", "note": "Its form leaves a lasting rearrangement of the film.", "r²SCAN": 0.46, "LAK": 0.48, "HSE06": 0.49}, {"member": "cell 3, site 141, Ga 53 (3 O and 1 H)", "r²SCAN": 0.21, "LAK": 0.24, "HSE06": 0.23}, {"member": "cell 4, site 78, Ga 53 (4 O and 1 H)", "r²SCAN": 0.0, "LAK": 0.04, "HSE06": 0.0}, {"member": "cell 5, site 109, Ga 39 (3 O and 1 H)", "r²SCAN": 0.35, "LAK": 0.36, "HSE06": 0.36}, {"member": "cell 5, site 117, Ga 47 (4 O and 1 H)", "r²SCAN": 0.07, "LAK": 0.1, "HSE06": 0.07}, {"member": "cell 6, site 108, Ga 58 (3 O and 1 H)", "r²SCAN": -0.28, "LAK": -0.3, "HSE06": -0.3}, {"member": "cell 6, site 118, Ga 54 (3 O and 1 H)", "r²SCAN": 0.1, "LAK": 0.09, "HSE06": 0.12}, {"member": "cell 7, site 111, Ga 38 (4 O and 1 H)", "r²SCAN": -0.07, "LAK": -0.05, "HSE06": -0.09}, {"member": "cell 7, site 80, Ga 46 (3 O and 1 H)", "note": "Its form lies over another that a wider search found at its site."}, {"member": "cell 8, site 126, Ga 50 (4 O and 1 H)", "note": "Its form lies over another that a wider search found at its site.", "LAK": 0.46, "HSE06": 0.45}, {"member": "cell 8, site 126, from a later search, Ga 50 (4 O and 1 H)", "note": "Its form leaves a lasting rearrangement of the film.", "r²SCAN": 0.33, "LAK": 0.36, "HSE06": 0.33}]}, {"quantity": "the Zn 2p shift of a metal with a share of the trapped electrons at charge −1 (with two electrons trapped on metals), with the hole, in eV", "methods_and_checks": ["Plane-wave PAW DFT in VASP 6.6.1, with the potentials In_d, Ga_d_GW, Zn, O and H, at 450 eV, in a periodic amorphous cell of about 72 metal atoms, made self-consistent at the one k-point (¼, ¼, ¼). Each run begins with a rough one in PBEsol, which in a charged cell gives a BRMIX warning, as it starts from neutral atoms. Every run is a single point at a structure that r²SCAN relaxed in our DFT code, in a cell that a learned potential had quenched. A defect's structure is a minimum from a search about one site. It needn't be the lowest there, nor its charge the stable one. The cell has one defect for about 100 O, and a uniform background cancels any charge. Its O are matched to the perfect film's by the least movement, which also names any vacant site, and a distance from the defect is from the nearest of that site and its H. r²SCAN and LAK are meta-GGAs, and HSE06 is a screened hybrid. A shift is a core electron's binding energy, as XPS sees it, less its element's mean in the perfect cell. An initial-state shift has no hole, and is that of the depth of r²SCAN's 1s level, for the metals too. A shift with the hole comes from the cost in total energy of taking an electron from one atom's O 1s, In 3d, Ga 2p or Zn 2p shell and out of the cell, while the valence electrons relax, without spin, and the atoms and the other core electrons are held. That cost less the 1s level's depth is set against its mean over eight O, or two atoms of that metal, drawn at random from the perfect cell, and the difference is added to the initial-state shift. A defect's cell is aligned with the perfect one on the levels of the half of the atoms that lie furthest from the defect. The atoms described are any hydroxyl's O, the nearest metal to any H on metal and, where electrons are trapped, the nearby metal or pair of metals whose spheres gain most s electrons in r²SCAN. Beside an H, those must also match the metals that hold the electrons in our DFT code. If that leaves no O or no metal, the most changed one is added, which is that within 4 Å whose 1s level the defect moves most, up or down. In, Ga and Zn count as bonded to O within 2.65, 2.35 and 2.5 Å, and to H within 2.45, 2.2 and 2.25, and H to O within 1.3. An initial-state shift can have the wrong sign beside a defect: in our first 450 or so defects, r²SCAN's hole added 0.4 to 1.0 eV at a hydroxyl, and took 0.3 to 1.0 eV from a metal with trapped electrons, 0.2 ± 0.1 from a hydride's metal and 0.1 ± 0.2 from an O beside a vacancy. Beside a charged defect that was alone, with no free carriers, the shifts would be roughly 0.2 eV higher for each positive charge and lower for each negative one, which can be 100% of them, and that isn't added. The few drawn atoms leave the zero of the shifts with a hole unsure by about 0.04 eV, or 8% of a shift of 0.5 eV. In five defects' cells, a cutoff of 600 eV or four k-points moved r²SCAN's shifts by at most 0.01 eV, or 2% of their mean size. Between gases, such shifts were within about 5% of those of PySCF with all electrons, though each metal had only two or three gases. No larger cell was tried, and no second code has repeated a film. Against hydroxyls' measured O 1s shifts in eight crystalline hydroxides and oxyhydroxides, r²SCAN's were 14% (0.16 eV) off on average, mostly too small, which passes our bar of 25%. LAK's and HSE06's were 12% off. In amorphous InGaZnO₄, ZnGa₂O₄ and ZnAl₂O₄, seven separations of O 1s from a metal's line, less the same in that metal's own oxide, were 92% (0.23 eV) off in r²SCAN, which misses that bar, though the sources themselves scatter by 0.1 to 0.3 eV. The shifts of metal–metal bonds in GaSe and InSe had the right sign and were 33% too small, but are too few for a test. No shift at a vacancy or a hydride was checked."], "members": [{"member": "cell 3, site 129, from a later search, Zn 68 (3 O)", "note": "Its form is shallow in r²SCAN, and may ionise in a larger cell. Its form is of a sort that in HSE06 is almost never as stable as charge +1, except in Ga-rich films with no In.", "r²SCAN": -0.05, "LAK": -0.07, "HSE06": -0.15}, {"member": "cell 6, site 118, Zn 60 (3 O)", "note": "Its form is of a sort that in HSE06 is almost never as stable as charge +1, except in Ga-rich films with no In.", "r²SCAN": 0.11, "LAK": 0.06, "HSE06": 0.07}], "agreement": {"margin": 0.05, "all methods": {"on_each_member's_sign": {"agree": 1, "disagree": 0, "too_close_to_tell": 1}, "on_each_pair's_order": {"agree": 1, "disagree": 0}}, "LAK against r²SCAN": {"on_each_member's_sign": {"agree": 1, "disagree": 0, "too_close_to_tell": 1}, "on_each_pair's_order": {"agree": 1, "disagree": 0}, "mean_difference": -0.035, "mean_absolute_difference_as_percent_of_the_mean_size": 43.8, "mean_absolute_difference_in_changes_between_members_as_percent_of_their_mean_size": 18.8}, "HSE06 against r²SCAN": {"on_each_member's_sign": {"agree": 1, "disagree": 0, "too_close_to_tell": 1}, "on_each_pair's_order": {"agree": 1, "disagree": 0}, "mean_difference": -0.07, "mean_absolute_difference_as_percent_of_the_mean_size": 87.5, "mean_absolute_difference_in_changes_between_members_as_percent_of_their_mean_size": 37.5}}}, {"quantity": "the Zn 2p shift of the nearest metal to an H on metal at charge −1 (with two electrons trapped on metals), with the hole, in eV", "methods_and_checks": ["Plane-wave PAW DFT in VASP 6.6.1, with the potentials In_d, Ga_d_GW, Zn, O and H, at 450 eV, in a periodic amorphous cell of about 72 metal atoms, made self-consistent at the one k-point (¼, ¼, ¼). Each run begins with a rough one in PBEsol, which in a charged cell gives a BRMIX warning, as it starts from neutral atoms. Every run is a single point at a structure that r²SCAN relaxed in our DFT code, in a cell that a learned potential had quenched. A defect's structure is a minimum from a search about one site. It needn't be the lowest there, nor its charge the stable one. The cell has one defect for about 100 O, and a uniform background cancels any charge. Its O are matched to the perfect film's by the least movement, which also names any vacant site, and a distance from the defect is from the nearest of that site and its H. r²SCAN and LAK are meta-GGAs, and HSE06 is a screened hybrid. A shift is a core electron's binding energy, as XPS sees it, less its element's mean in the perfect cell. An initial-state shift has no hole, and is that of the depth of r²SCAN's 1s level, for the metals too. A shift with the hole comes from the cost in total energy of taking an electron from one atom's O 1s, In 3d, Ga 2p or Zn 2p shell and out of the cell, while the valence electrons relax, without spin, and the atoms and the other core electrons are held. That cost less the 1s level's depth is set against its mean over eight O, or two atoms of that metal, drawn at random from the perfect cell, and the difference is added to the initial-state shift. A defect's cell is aligned with the perfect one on the levels of the half of the atoms that lie furthest from the defect. The atoms described are any hydroxyl's O, the nearest metal to any H on metal and, where electrons are trapped, the nearby metal or pair of metals whose spheres gain most s electrons in r²SCAN. Beside an H, those must also match the metals that hold the electrons in our DFT code. If that leaves no O or no metal, the most changed one is added, which is that within 4 Å whose 1s level the defect moves most, up or down. In, Ga and Zn count as bonded to O within 2.65, 2.35 and 2.5 Å, and to H within 2.45, 2.2 and 2.25, and H to O within 1.3. An initial-state shift can have the wrong sign beside a defect: in our first 450 or so defects, r²SCAN's hole added 0.4 to 1.0 eV at a hydroxyl, and took 0.3 to 1.0 eV from a metal with trapped electrons, 0.2 ± 0.1 from a hydride's metal and 0.1 ± 0.2 from an O beside a vacancy. Beside a charged defect that was alone, with no free carriers, the shifts would be roughly 0.2 eV higher for each positive charge and lower for each negative one, which can be 100% of them, and that isn't added. The few drawn atoms leave the zero of the shifts with a hole unsure by about 0.04 eV, or 8% of a shift of 0.5 eV. In five defects' cells, a cutoff of 600 eV or four k-points moved r²SCAN's shifts by at most 0.01 eV, or 2% of their mean size. Between gases, such shifts were within about 5% of those of PySCF with all electrons, though each metal had only two or three gases. No larger cell was tried, and no second code has repeated a film. Against hydroxyls' measured O 1s shifts in eight crystalline hydroxides and oxyhydroxides, r²SCAN's were 14% (0.16 eV) off on average, mostly too small, which passes our bar of 25%. LAK's and HSE06's were 12% off. In amorphous InGaZnO₄, ZnGa₂O₄ and ZnAl₂O₄, seven separations of O 1s from a metal's line, less the same in that metal's own oxide, were 92% (0.23 eV) off in r²SCAN, which misses that bar, though the sources themselves scatter by 0.1 to 0.3 eV. The shifts of metal–metal bonds in GaSe and InSe had the right sign and were 33% too small, but are too few for a test. No shift at a vacancy or a hydride was checked."], "members": [{"member": "cell 5, site 109, Zn 61 (5 O and 1 H)", "note": "Its form is of a sort that in HSE06 is almost never as stable as charge +1, except in Ga-rich films with no In.", "r²SCAN": -0.1, "LAK": -0.12, "HSE06": -0.11}, {"member": "cell 8, site 107, Zn 62 (3 O and 1 H)", "note": "Its form is shallow in r²SCAN, and may ionise in a larger cell. Its form lies over another that a wider search found at its site. Its form is of a sort that in HSE06 is almost never as stable as charge +1, except in Ga-rich films with no In.", "r²SCAN": 0.01, "LAK": -0.03, "HSE06": 0.0}, {"member": "cell 8, site 107, from a later search, Zn 64 (4 O and 1 H)", "note": "Its form is shallow in r²SCAN, and may ionise in a larger cell. Its form is of a sort that in HSE06 is almost never as stable as charge +1, except in Ga-rich films with no In.", "r²SCAN": -0.39}, {"member": "cell 8, site 126, Zn 68 (3 O and 1 H)", "note": "Its form is shallow in r²SCAN, and may ionise in a larger cell. Its form leaves a lasting rearrangement of the film. Its form lies over another that a wider search found at its site. Its form is of a sort that in HSE06 is almost never as stable as charge +1, except in Ga-rich films with no In."}]}, {"quantity": "the Zn 2p shift of the nearest metal to an H on metal at charge +1, with the hole, in eV", "methods_and_checks": ["Plane-wave PAW DFT in VASP 6.6.1, with the potentials In_d, Ga_d_GW, Zn, O and H, at 450 eV, in a periodic amorphous cell of about 72 metal atoms, made self-consistent at the one k-point (¼, ¼, ¼). Each run begins with a rough one in PBEsol, which in a charged cell gives a BRMIX warning, as it starts from neutral atoms. Every run is a single point at a structure that r²SCAN relaxed in our DFT code, in a cell that a learned potential had quenched. A defect's structure is a minimum from a search about one site. It needn't be the lowest there, nor its charge the stable one. The cell has one defect for about 100 O, and a uniform background cancels any charge. Its O are matched to the perfect film's by the least movement, which also names any vacant site, and a distance from the defect is from the nearest of that site and its H. r²SCAN and LAK are meta-GGAs, and HSE06 is a screened hybrid. A shift is a core electron's binding energy, as XPS sees it, less its element's mean in the perfect cell. An initial-state shift has no hole, and is that of the depth of r²SCAN's 1s level, for the metals too. A shift with the hole comes from the cost in total energy of taking an electron from one atom's O 1s, In 3d, Ga 2p or Zn 2p shell and out of the cell, while the valence electrons relax, without spin, and the atoms and the other core electrons are held. That cost less the 1s level's depth is set against its mean over eight O, or two atoms of that metal, drawn at random from the perfect cell, and the difference is added to the initial-state shift. A defect's cell is aligned with the perfect one on the levels of the half of the atoms that lie furthest from the defect. The atoms described are any hydroxyl's O, the nearest metal to any H on metal and, where electrons are trapped, the nearby metal or pair of metals whose spheres gain most s electrons in r²SCAN. Beside an H, those must also match the metals that hold the electrons in our DFT code. If that leaves no O or no metal, the most changed one is added, which is that within 4 Å whose 1s level the defect moves most, up or down. In, Ga and Zn count as bonded to O within 2.65, 2.35 and 2.5 Å, and to H within 2.45, 2.2 and 2.25, and H to O within 1.3. An initial-state shift can have the wrong sign beside a defect: in our first 450 or so defects, r²SCAN's hole added 0.4 to 1.0 eV at a hydroxyl, and took 0.3 to 1.0 eV from a metal with trapped electrons, 0.2 ± 0.1 from a hydride's metal and 0.1 ± 0.2 from an O beside a vacancy. Beside a charged defect that was alone, with no free carriers, the shifts would be roughly 0.2 eV higher for each positive charge and lower for each negative one, which can be 100% of them, and that isn't added. The few drawn atoms leave the zero of the shifts with a hole unsure by about 0.04 eV, or 8% of a shift of 0.5 eV. In five defects' cells, a cutoff of 600 eV or four k-points moved r²SCAN's shifts by at most 0.01 eV, or 2% of their mean size. Between gases, such shifts were within about 5% of those of PySCF with all electrons, though each metal had only two or three gases. No larger cell was tried, and no second code has repeated a film. Against hydroxyls' measured O 1s shifts in eight crystalline hydroxides and oxyhydroxides, r²SCAN's were 14% (0.16 eV) off on average, mostly too small, which passes our bar of 25%. LAK's and HSE06's were 12% off. In amorphous InGaZnO₄, ZnGa₂O₄ and ZnAl₂O₄, seven separations of O 1s from a metal's line, less the same in that metal's own oxide, were 92% (0.23 eV) off in r²SCAN, which misses that bar, though the sources themselves scatter by 0.1 to 0.3 eV. The shifts of metal–metal bonds in GaSe and InSe had the right sign and were 33% too small, but are too few for a test. No shift at a vacancy or a hydride was checked."], "members": [{"member": "cell 6, site 150, Zn 64 (3 O and 1 H)", "r²SCAN": 0.48, "LAK": 0.46, "HSE06": 0.49}, {"member": "cell 8, site 107, Zn 62 (3 O and 1 H)", "note": "Its form leaves a lasting rearrangement of the film.", "r²SCAN": 0.38, "LAK": 0.36, "HSE06": 0.4}], "agreement": {"margin": 0.05, "all methods": {"on_each_member's_sign": {"agree": 2, "disagree": 0}, "on_each_pair's_order": {"agree": 1, "disagree": 0}}, "LAK against r²SCAN": {"on_each_member's_sign": {"agree": 2, "disagree": 0}, "on_each_pair's_order": {"agree": 1, "disagree": 0}, "mean_difference": -0.02, "mean_absolute_difference_as_percent_of_the_mean_size": 4.7, "mean_absolute_difference_in_changes_between_members_as_percent_of_their_mean_size": 0.0}, "HSE06 against r²SCAN": {"on_each_member's_sign": {"agree": 2, "disagree": 0}, "on_each_pair's_order": {"agree": 1, "disagree": 0}, "mean_difference": 0.015, "mean_absolute_difference_as_percent_of_the_mean_size": 3.5, "mean_absolute_difference_in_changes_between_members_as_percent_of_their_mean_size": 10.0}}}]}